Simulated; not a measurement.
{"series": "The resistance that Ru adds to conductors' grain boundaries", "what_changes": "the conductor and its boundary, and with them the coverage, which is the calculated one nearest 3 guests per nm²", "about": "These values are gathered from the members' own records, and the series may have further members that aren't given here. A pair of members is compared in the methods that have both. The methods disagree on it if two put it in opposite orders, each by more than any stated margin, and it's otherwise too close to tell if one is within that margin. Signs are counted likewise. A percentage is null where the mean size is within the margin. Agreement between methods doesn't show that they're right.", "quantities": [{"quantity": "the added specific resistance, in fΩ m²", "methods_and_checks": [{"for": ["Ru at the Σ11 (113)[1-10] symmetric tilt boundary of Cu (fcc), 3.14 per nm²", "Ru at the Σ11 (332)[1-10] symmetric tilt boundary of Cu (fcc), 3.34 per nm²", "Ru at the Σ13 (431)[-111] symmetric tilt boundary of Cu (fcc), 3.07 per nm²", "Ru at the Σ19 (331)[1-10] symmetric tilt boundary of Cu (fcc), 3.59 per nm²", "Ru at the Σ27 (115)[1-10] symmetric tilt boundary of Cu (fcc), 3.01 per nm²", "Ru at the Σ3 (111)[1-10] symmetric tilt boundary of Cu (fcc), 3.01 per nm²", "Ru at the Σ3 (112)[1-10] symmetric tilt boundary of Cu (fcc), 3.19 per nm²", "Ru at the Σ7 (111) twist boundary of Cu (fcc), 2.58 per nm²", "Ru at the Σ9 (111)/(-1-15)[1-10] asymmetric tilt boundary of Cu (fcc), 3.01 per nm²", "Ru at the Σ9 (114)[1-10] symmetric tilt boundary of Cu (fcc), 3.69 per nm²", "Ru at the Σ9 (221)[1-10] symmetric tilt boundary of Cu (fcc), 2.61 per nm²", "Ru at the Σ11 (113)[1-10] symmetric tilt boundary of Mo (bcc), 3.04 per nm²", "Ru at the Σ11 (113)[1-10] symmetric tilt boundary of Rh (fcc), 2.78 per nm²", "Ru at the Σ11 (332)[1-10] symmetric tilt boundary of Mo (bcc), 4.3 per nm²", "Ru at the Σ13 (431)[-111] symmetric tilt boundary of Mo (bcc), 3.95 per nm²", "Ru at the Σ13 (510)[001] symmetric tilt boundary of Mo (bcc), 3.95 per nm²", "Ru at the Σ17 (530)[001] symmetric tilt boundary of Mo (bcc), 3.46 per nm²", "Ru at the Σ19 (116)[1-10] symmetric tilt boundary of Mo (bcc), 1.63 per nm²", "Ru at the Σ3 (110) twist boundary of Mo (bcc), 2.37 per nm²", "Ru at the Σ3 (111)[1-10] symmetric tilt boundary of Mo (bcc), 2.91 per nm²", "Ru at the Σ3 (111)[1-10] symmetric tilt boundary of Rh (fcc), 3.2 per nm²", "Ru at the Σ3 (112)[1-10] symmetric tilt boundary of Mo (bcc), 2.74 per nm²", "Ru at the Σ3 (112)[1-10] symmetric tilt boundary of Rh (fcc), 2.83 per nm²", "Ru at the Σ5 (001) twist boundary of Mo (bcc), 2.01 per nm²", "Ru at the Σ5 (001) twist boundary of Rh (fcc), 2.77 per nm²", "Ru at the Σ5 (210)[001] symmetric tilt boundary of Mo (bcc), 1.13 per nm²", "Ru at the Σ5 (210)[001] symmetric tilt boundary of Rh (fcc), 3.1 per nm²", "Ru at the Σ5 (310)[001] symmetric tilt boundary of Mo (bcc), 3.19 per nm²", "Ru at the Σ5 (310)[001] symmetric tilt boundary of Rh (fcc), 4.38 per nm²", "Ru at the Σ7 (321)[-111] symmetric tilt boundary of Mo (bcc), 2.69 per nm²", "Ru at the Σ7 (321)[-111] symmetric tilt boundary of Rh (fcc), 3.7 per nm²", "Ru at the Σ9 (114)[1-10] symmetric tilt boundary of Mo (bcc), 2.37 per nm²", "Ru at the Σ9 (114)[1-10] symmetric tilt boundary of Rh (fcc), 3.26 per nm²", "Ru at the Σ9 (221)[1-10] symmetric tilt boundary of Mo (bcc), 3.36 per nm²", "Ru at the Σ9 (221)[1-10] symmetric tilt boundary of Rh (fcc), 2.31 per nm²", "Ru in place of Al at the (101)[010] symmetric tilt boundary of CuAl2 (θ phase), 4.34 per nm²", "Ru in place of Al at the (112)[1-10] symmetric tilt boundary of CuAl2 (θ phase), 1.21 per nm²", "Ru in place of Al at the (211) twin boundary of CuAl2 (θ phase), 2.71 per nm²", "Ru in place of Al at the Σ11 (113)[1-10] symmetric tilt boundary of Al3Sc (L12), 1.81 per nm²", "Ru in place of Al at the Σ3 (111)[1-10] symmetric tilt boundary of NiAl (CsCl type), 3.52 per nm²", "Ru in place of Al at the Σ3 (111)[1-10] symmetric tilt boundary of RuAl (CsCl type), 3.24 per nm²", "Ru in place of Al at the Σ3 (112)[1-10] symmetric tilt boundary of Al3Sc (L12), 1.22 per nm²", "Ru in place of Al at the Σ3 (112)[1-10] symmetric tilt boundary of NiAl (CsCl type), 2.49 per nm²", "Ru in place of Al at the Σ3 (112)[1-10] symmetric tilt boundary of RuAl (CsCl type), 2.29 per nm²", "Ru in place of Al at the Σ5 (210)[001] symmetric tilt boundary of Al3Sc (L12), 2.68 per nm²", "Ru in place of Al at the Σ5 (210)[001] symmetric tilt boundary of NiAl (CsCl type), 2.73 per nm²", "Ru in place of Al at the Σ5 (310)[001] symmetric tilt boundary of Al3Sc (L12), 1.89 per nm²", "Ru in place of Al at the Σ5 (310)[001] symmetric tilt boundary of CuAl2 (θ phase), 2.2 per nm²", "Ru in place of Al at the Σ5 (310)[001] symmetric tilt boundary of NiAl (CsCl type), 3.86 per nm²", "Ru in place of Al at the Σ5 (310)[001] symmetric tilt boundary of RuAl (CsCl type), 3.55 per nm²", "Ru in place of Al at the Σ7 (321)[-111] symmetric tilt boundary of NiAl (CsCl type), 3.26 per nm²", "Ru in place of Al at the Σ7 (321)[-111] symmetric tilt boundary of RuAl (CsCl type), 3.0 per nm²", "Ru in place of Al at the Σ9 (221)[1-10] symmetric tilt boundary of NiAl (CsCl type), 4.06 per nm²", "Ru in place of Al at the Σ9 (221)[1-10] symmetric tilt boundary of RuAl (CsCl type), 3.75 per nm²", "Ru in place of Co at the Σ11 (113)[1-10] symmetric tilt boundary of CoSi2 (fluorite), 2.13 per nm²", "Ru in place of Co at the Σ3 (112)[1-10] symmetric tilt boundary of CoSi2 (fluorite), 2.89 per nm²", "Ru in place of Co at the Σ5 (310)[001] symmetric tilt boundary of CoSi2 (fluorite), 1.12 per nm²", "Ru in place of Co at the Σ9 (221)[1-10] symmetric tilt boundary of CoSi2 (fluorite), 2.36 per nm²", "Ru in place of Cu at the (101)[010] symmetric tilt boundary of CuAl2 (θ phase), 4.34 per nm²", "Ru in place of Cu at the (112)[1-10] symmetric tilt boundary of CuAl2 (θ phase), 1.21 per nm²", "Ru in place of Cu at the (211) twin boundary of CuAl2 (θ phase), 2.71 per nm²", "Ru in place of Cu at the Σ5 (310)[001] symmetric tilt boundary of CuAl2 (θ phase), 2.2 per nm²", "Ru in place of Mo at the (112)[1-10] symmetric tilt boundary of MoSi2 (C11b), 2.44 per nm²", "Ru in place of Ni at the (011) twin boundary of NiSi (MnP type), 3.01 per nm²", "Ru in place of Ni at the (101) twin boundary of NiSi (MnP type), 1.98 per nm²", "Ru in place of Ni at the (110) twin boundary of NiSi (MnP type), 2.94 per nm²", "Ru in place of Ni at the (111) twin boundary of NiSi (MnP type), 2.63 per nm²", "Ru in place of Ni at the Σ3 (111)[1-10] symmetric tilt boundary of NiAl (CsCl type), 3.52 per nm²", "Ru in place of Ni at the Σ3 (112)[1-10] symmetric tilt boundary of NiAl (CsCl type), 2.49 per nm²", "Ru in place of Ni at the Σ5 (310)[001] symmetric tilt boundary of NiAl (CsCl type), 3.86 per nm²", "Ru in place of Ni at the Σ7 (321)[-111] symmetric tilt boundary of NiAl (CsCl type), 3.26 per nm²", "Ru in place of Ni at the Σ9 (221)[1-10] symmetric tilt boundary of NiAl (CsCl type), 4.06 per nm²", "Ru in place of Sc at the Σ11 (113)[1-10] symmetric tilt boundary of Al3Sc (L12), 1.81 per nm²", "Ru in place of Sc at the Σ3 (112)[1-10] symmetric tilt boundary of Al3Sc (L12), 1.22 per nm²", "Ru in place of Sc at the Σ5 (210)[001] symmetric tilt boundary of Al3Sc (L12), 2.68 per nm²", "Ru in place of Sc at the Σ5 (310)[001] symmetric tilt boundary of Al3Sc (L12), 1.89 per nm²", "Ru in place of Si at the (011) twin boundary of NiSi (MnP type), 3.01 per nm²", "Ru in place of Si at the (011) twin boundary of TiSi2 (C54), 3.53 per nm²", "Ru in place of Si at the (101) twin boundary of NiSi (MnP type), 0.99 per nm²", "Ru in place of Si at the (101) twin boundary of TiSi2 (C54), 2.49 per nm²", "Ru in place of Si at the (110) twin boundary of NiSi (MnP type), 2.94 per nm²", "Ru in place of Si at the (112)[1-10] symmetric tilt boundary of MoSi2 (C11b), 1.22 per nm²", "Ru in place of Si at the (113) twin boundary of TiSi2 (C54), 2.79 per nm²", "Ru in place of Si at the (131) twin boundary of TiSi2 (C54), 2.74 per nm²", "Ru in place of Si at the Σ11 (113)[1-10] symmetric tilt boundary of CoSi2 (fluorite), 2.13 per nm²", "Ru in place of Si at the Σ5 (310)[001] symmetric tilt boundary of CoSi2 (fluorite), 1.12 per nm²", "Ru in place of Si at the Σ9 (221)[1-10] symmetric tilt boundary of CoSi2 (fluorite), 2.36 per nm²", "Ru in place of Ti at the (011) twin boundary of TiSi2 (C54), 3.53 per nm²", "Ru in place of Ti at the (113) twin boundary of TiSi2 (C54), 2.79 per nm²", "Ru in place of Ti at the (131) twin boundary of TiSi2 (C54), 2.74 per nm²"], "about": "Landauer transmission from plane-wave DFT, in r²SCAN, PBEsol and LAK (the meta-GGA of Lebeda, Aschebrock and Kümmel), across one flat, ordered boundary that r²SCAN relaxed from potentials' proposals. The resistance leaves out the perfect crystals' ballistic one. We found no usable measurement of what a known amount of an impurity adds to a boundary's resistance. On elemental metals' clean boundaries this method missed its lab check, as in earlier studies, since real polycrystals resisted up to several times as much. The guests are an ordered array, relaxed from the lowest site that a dilute search found."}, {"for": ["Ru at the Σ13 (320)[001] symmetric tilt boundary of Cu (fcc), 4.34 per nm²", "Ru at the Σ13 (510)[001] symmetric tilt boundary of Cu (fcc), 3.07 per nm²", "Ru at the Σ17 (410)[001] symmetric tilt boundary of Cu (fcc), 3.79 per nm²", "Ru at the Σ5 (001) twist boundary of Cu (fcc), 3.13 per nm²", "Ru at the Σ5 (210)[001] symmetric tilt boundary of Cu (fcc), 3.5 per nm²", "Ru at the Σ5 (310)[001] symmetric tilt boundary of Cu (fcc), 2.47 per nm²", "Ru at the Σ7 (321)[-111] symmetric tilt boundary of Cu (fcc), 4.18 per nm²", "Ru in place of Al at the Σ5 (210)[001] symmetric tilt boundary of RuAl (CsCl type), 2.51 per nm²"], "about": "The resistance leaves out the perfect crystals' ballistic one. We found no usable measurement of what a known amount of an impurity adds to a boundary's resistance. On elemental metals' clean boundaries this method missed its lab check, as in earlier studies, since real polycrystals resisted up to several times as much. The guests are an ordered array, relaxed from the lowest site that a dilute search found."}, {"for": ["Ru at the Σ11 (113)[1-10] symmetric tilt boundary of Ir (fcc), 2.72 per nm²", "Ru at the Σ3 (111)[1-10] symmetric tilt boundary of Ir (fcc), 3.12 per nm²", "Ru at the Σ3 (111)[1-10] symmetric tilt boundary of W (bcc), 2.87 per nm²", "Ru at the Σ3 (112)[1-10] symmetric tilt boundary of Ir (fcc), 2.76 per nm²", "Ru at the Σ3 (112)[1-10] symmetric tilt boundary of W (bcc), 2.71 per nm²", "Ru at the Σ5 (001) twist boundary of Ir (fcc), 2.71 per nm²", "Ru at the Σ5 (210)[001] symmetric tilt boundary of Ir (fcc), 3.03 per nm²", "Ru at the Σ5 (210)[001] symmetric tilt boundary of W (bcc), 1.11 per nm²", "Ru at the Σ5 (310)[001] symmetric tilt boundary of Ir (fcc), 4.28 per nm²", "Ru at the Σ5 (310)[001] symmetric tilt boundary of W (bcc), 3.15 per nm²", "Ru at the Σ7 (321)[-111] symmetric tilt boundary of Ir (fcc), 3.62 per nm²", "Ru at the Σ9 (114)[1-10] symmetric tilt boundary of Ir (fcc), 3.19 per nm²", "Ru at the Σ9 (114)[1-10] symmetric tilt boundary of W (bcc), 2.35 per nm²", "Ru at the Σ9 (221)[1-10] symmetric tilt boundary of Ir (fcc), 2.25 per nm²"], "about": "Landauer transmission from plane-wave DFT, in r²SCAN, PBEsol, LAK (the meta-GGA of Lebeda, Aschebrock and Kümmel) and PBEsol+SOC (with spin–orbit coupling), across one flat, ordered boundary that r²SCAN relaxed from potentials' proposals. The resistance leaves out the perfect crystals' ballistic one. We found no usable measurement of what a known amount of an impurity adds to a boundary's resistance. On elemental metals' clean boundaries this method missed its lab check, as in earlier studies, since real polycrystals resisted up to several times as much. The guests are an ordered array, relaxed from the lowest site that a dilute search found."}], "members": [{"member": "Ru at the Σ11 (113)[1-10] symmetric tilt boundary of Cu (fcc), 3.14 per nm²", "note": "The clean boundary has 0.065 fΩ m² in r²SCAN. In r²SCAN the guest hardly binds to this boundary, if at all, so it wouldn't gather there. Its site lies 0.0 Å from the plane. In r²SCAN and PBEsol and LAK this cell or the clean one lacks the second, refined self-consistent run, so their difference is less sure.", "r²SCAN": 0.519, "PBEsol": 0.525, "LAK": 0.504}, {"member": "Ru at the Σ11 (332)[1-10] symmetric tilt boundary of Cu (fcc), 3.34 per nm²", "note": "The clean boundary has 0.183 fΩ m² in r²SCAN. In r²SCAN and PBEsol and LAK this cell or the clean one lacks the second, refined self-consistent run, so their difference is less sure.", "r²SCAN": 0.217, "PBEsol": 0.216, "LAK": 0.215}, {"member": "Ru at the Σ13 (320)[001] symmetric tilt boundary of Cu (fcc), 4.34 per nm²", "r²SCAN": 0.443, "PBEsol": 0.468, "LDA": 0.469}, {"member": "Ru at the Σ13 (431)[-111] symmetric tilt boundary of Cu (fcc), 3.07 per nm²", "note": "The clean boundary has 0.141 fΩ m² in r²SCAN. In r²SCAN and PBEsol and LAK this cell or the clean one lacks the second, refined self-consistent run, so their difference is less sure.", "r²SCAN": 0.526, "PBEsol": 0.525, "LAK": 0.519}, {"member": "Ru at the Σ13 (510)[001] symmetric tilt boundary of Cu (fcc), 3.07 per nm²", "r²SCAN": 0.227, "PBEsol": 0.325, "LDA": 0.327}, {"member": "Ru at the Σ17 (410)[001] symmetric tilt boundary of Cu (fcc), 3.79 per nm²", "r²SCAN": 0.314, "PBEsol": 0.406, "LDA": 0.408}, {"member": "Ru at the Σ19 (331)[1-10] symmetric tilt boundary of Cu (fcc), 3.59 per nm²", "note": "The clean boundary has 0.255 fΩ m² in r²SCAN. In r²SCAN and PBEsol and LAK this cell or the clean one lacks the second, refined self-consistent run, so their difference is less sure.", "r²SCAN": 0.275, "PBEsol": 0.271, "LAK": 0.275}, {"member": "Ru at the Σ27 (115)[1-10] symmetric tilt boundary of Cu (fcc), 3.01 per nm²", "note": "The clean boundary has 0.121 fΩ m² in r²SCAN. The bicrystal in which it was searched was distorted even in its grains' middles, so thicker grains may have another form. In r²SCAN and PBEsol and LAK this cell or the clean one lacks the second, refined self-consistent run, so their difference is less sure.", "r²SCAN": 0.193, "PBEsol": 0.191, "LAK": 0.195}, {"member": "Ru at the Σ3 (111)[1-10] symmetric tilt boundary of Cu (fcc), 3.01 per nm²", "note": "The clean boundary has 0.0251 fΩ m² in r²SCAN. In r²SCAN the guest hardly binds to this boundary, if at all, so it wouldn't gather there. Its site lies 2.1 Å from the plane. In r²SCAN and PBEsol and LAK this cell or the clean one lacks the second, refined self-consistent run, so their difference is less sure.", "r²SCAN": 0.43, "PBEsol": 0.431, "LAK": 0.425}, {"member": "Ru at the Σ3 (112)[1-10] symmetric tilt boundary of Cu (fcc), 3.19 per nm²", "note": "The clean boundary has 0.105 fΩ m² in r²SCAN. In r²SCAN and PBEsol and LAK this cell or the clean one lacks the second, refined self-consistent run, so their difference is less sure.", "r²SCAN": 0.476, "PBEsol": 0.469, "LAK": 0.477}, {"member": "Ru at the Σ5 (001) twist boundary of Cu (fcc), 3.13 per nm²", "r²SCAN": 0.359, "PBEsol": 0.455, "LDA": 0.456}, {"member": "Ru at the Σ5 (210)[001] symmetric tilt boundary of Cu (fcc), 3.5 per nm²", "r²SCAN": 0.339, "PBEsol": 0.397, "LDA": 0.399}, {"member": "Ru at the Σ5 (310)[001] symmetric tilt boundary of Cu (fcc), 2.47 per nm²", "r²SCAN": 0.24, "PBEsol": 0.295, "LDA": 0.298}, {"member": "Ru at the Σ7 (111) twist boundary of Cu (fcc), 2.58 per nm²", "note": "The clean boundary has 0.104 fΩ m² in r²SCAN. In r²SCAN the guest hardly binds to this boundary, if at all, so it wouldn't gather there. Its site lies 3.1 Å from the plane, inside a grain. From its start at the searched site the grains slid by 1.0 Å, and neighbours' distances changed by up to 0.8 Å. So the boundary has changed its form, and the added resistance includes that. In r²SCAN and PBEsol and LAK this cell or the clean one lacks the second, refined self-consistent run, so their difference is less sure.", "r²SCAN": 0.448, "PBEsol": 0.45, "LAK": 0.442}, {"member": "Ru at the Σ7 (321)[-111] symmetric tilt boundary of Cu (fcc), 4.18 per nm²", "r²SCAN": 0.586, "PBEsol": 0.594, "LDA": 0.594}, {"member": "Ru at the Σ9 (111)/(-1-15)[1-10] asymmetric tilt boundary of Cu (fcc), 3.01 per nm²", "note": "The clean boundary has 0.143 fΩ m² in r²SCAN. A lower candidate was set aside, since its grains had distorted to their middles or its relaxation hadn't ended. In r²SCAN and PBEsol and LAK this cell or the clean one lacks the second, refined self-consistent run, so their difference is less sure.", "r²SCAN": 0.196, "PBEsol": 0.194, "LAK": 0.195}, {"member": "Ru at the Σ9 (114)[1-10] symmetric tilt boundary of Cu (fcc), 3.69 per nm²", "note": "The clean boundary has 0.118 fΩ m² in r²SCAN. Few or none of the search's random starts led straight to this form, so a lower one may well exist. In r²SCAN and PBEsol and LAK this cell or the clean one lacks the second, refined self-consistent run, so their difference is less sure.", "r²SCAN": 0.27, "PBEsol": 0.268, "LAK": 0.271}, {"member": "Ru at the Σ9 (221)[1-10] symmetric tilt boundary of Cu (fcc), 2.61 per nm²", "note": "The clean boundary has 0.25 fΩ m² in r²SCAN. In r²SCAN the guest hardly binds to this boundary, if at all, so it wouldn't gather there. Its site lies 3.4 Å from the plane, inside a grain. In r²SCAN and PBEsol and LAK this cell or the clean one lacks the second, refined self-consistent run, so their difference is less sure.", "r²SCAN": 0.358, "PBEsol": 0.364, "LAK": 0.35}, {"member": "Ru at the Σ11 (113)[1-10] symmetric tilt boundary of Ir (fcc), 2.72 per nm²", "note": "The clean boundary has 0.284 fΩ m² in r²SCAN. In r²SCAN the guest hardly binds to this boundary, if at all, so it wouldn't gather there. Its site lies 3.5 Å from the plane, inside a grain. In r²SCAN and PBEsol and LAK and PBEsol+SOC this cell or the clean one lacks the second, refined self-consistent run, so their difference is less sure.", "r²SCAN": 0.015, "PBEsol": 0.016, "LAK": 0.014, "PBEsol+SOC": 0.02}, {"member": "Ru at the Σ11 (113)[1-10] symmetric tilt boundary of Mo (bcc), 3.04 per nm²", "note": "The clean boundary has 0.858 fΩ m² in r²SCAN. In r²SCAN and PBEsol and LAK this cell or the clean one lacks the second, refined self-consistent run, so their difference is less sure. In the transmission's longer slab r²SCAN leaves a force of 0.15 eV/Å on a relaxed atom.", "r²SCAN": 0.113, "PBEsol": 0.094, "LAK": 0.135}, {"member": "Ru at the Σ11 (113)[1-10] symmetric tilt boundary of Rh (fcc), 2.78 per nm²", "note": "The clean boundary has 0.194 fΩ m² in r²SCAN. In r²SCAN the guest hardly binds to this boundary, if at all, so it wouldn't gather there. Its site lies 2.3 Å from the plane. In r²SCAN and PBEsol and LAK this cell or the clean one lacks the second, refined self-consistent run, so their difference is less sure.", "r²SCAN": 0.029, "PBEsol": 0.029, "LAK": 0.03}, {"member": "Ru at the Σ11 (332)[1-10] symmetric tilt boundary of Mo (bcc), 4.3 per nm²", "note": "The clean boundary has 0.914 fΩ m² in r²SCAN. The methods differ by more than twofold on what the guest adds, so its size is unsettled. In r²SCAN and PBEsol and LAK this cell or the clean one lacks the second, refined self-consistent run, so their difference is less sure. In the transmission's longer slab r²SCAN leaves a force of 0.12 eV/Å on a relaxed atom.", "r²SCAN": -0.065, "PBEsol": -0.089, "LAK": -0.036}, {"member": "Ru at the Σ13 (431)[-111] symmetric tilt boundary of Mo (bcc), 3.95 per nm²", "note": "The clean boundary has 0.811 fΩ m² in r²SCAN. In r²SCAN and PBEsol and LAK this cell or the clean one lacks the second, refined self-consistent run, so their difference is less sure. In the transmission's longer slab r²SCAN leaves a force of 0.12 eV/Å on a relaxed atom.", "r²SCAN": 0.027, "PBEsol": 0.036, "LAK": 0.02}, {"member": "Ru at the Σ13 (510)[001] symmetric tilt boundary of Mo (bcc), 3.95 per nm²", "note": "The clean boundary has 0.588 fΩ m² in r²SCAN. In r²SCAN and PBEsol and LAK this cell or the clean one lacks the second, refined self-consistent run, so their difference is less sure.", "r²SCAN": 0.093, "PBEsol": 0.092, "LAK": 0.083}, {"member": "Ru at the Σ17 (530)[001] symmetric tilt boundary of Mo (bcc), 3.46 per nm²", "note": "The clean boundary has 0.861 fΩ m² in r²SCAN. From its start at the searched site the grains slid by 0.3 Å, and neighbours' distances changed by up to 1.0 Å. So the boundary has changed its form, and the added resistance includes that. In r²SCAN and PBEsol and LAK this cell or the clean one lacks the second, refined self-consistent run, so their difference is less sure.", "r²SCAN": -0.066, "PBEsol": -0.057, "LAK": -0.086}, {"member": "Ru at the Σ19 (116)[1-10] symmetric tilt boundary of Mo (bcc), 1.63 per nm²", "note": "The clean boundary has 0.851 fΩ m² in r²SCAN. In r²SCAN and PBEsol and LAK this cell or the clean one lacks the second, refined self-consistent run, so their difference is less sure.", "r²SCAN": 0.085, "PBEsol": 0.084, "LAK": 0.076}, {"member": "Ru at the Σ3 (110) twist boundary of Mo (bcc), 2.37 per nm²", "note": "The clean boundary has 0.76 fΩ m² in r²SCAN. In r²SCAN and PBEsol and LAK this cell or the clean one lacks the second, refined self-consistent run, so their difference is less sure.", "r²SCAN": 0.009, "PBEsol": 0.005, "LAK": 0.006}, {"member": "Ru at the Σ3 (111)[1-10] symmetric tilt boundary of Ir (fcc), 3.12 per nm²", "note": "The clean boundary has 0.0979 fΩ m² in r²SCAN. In r²SCAN the guest hardly binds to this boundary, if at all, so it wouldn't gather there. Its site lies 0.0 Å from the plane. In r²SCAN and PBEsol and LAK and PBEsol+SOC this cell or the clean one lacks the second, refined self-consistent run, so their difference is less sure.", "r²SCAN": 0.0196, "PBEsol": 0.0191, "LAK": 0.0203, "PBEsol+SOC": 0.022}, {"member": "Ru at the Σ3 (111)[1-10] symmetric tilt boundary of Mo (bcc), 2.91 per nm²", "note": "The clean boundary has 0.787 fΩ m² in r²SCAN. In r²SCAN and PBEsol and LAK this cell or the clean one lacks the second, refined self-consistent run, so their difference is less sure.", "r²SCAN": 0.15, "PBEsol": 0.132, "LAK": 0.175}, {"member": "Ru at the Σ3 (111)[1-10] symmetric tilt boundary of Rh (fcc), 3.2 per nm²", "note": "The clean boundary has 0.0737 fΩ m² in r²SCAN. In r²SCAN the guest hardly binds to this boundary, if at all, so it wouldn't gather there. Its site lies 0.0 Å from the plane. In r²SCAN and PBEsol and LAK this cell or the clean one lacks the second, refined self-consistent run, so their difference is less sure.", "r²SCAN": 0.0301, "PBEsol": 0.0296, "LAK": 0.0306}, {"member": "Ru at the Σ3 (111)[1-10] symmetric tilt boundary of W (bcc), 2.87 per nm²", "note": "The clean boundary has 1.47 fΩ m² in r²SCAN. The methods differ by more than twofold on what the guest adds, so its size is unsettled. In r²SCAN and PBEsol and LAK and PBEsol+SOC this cell or the clean one lacks the second, refined self-consistent run, so their difference is less sure.", "r²SCAN": 0.07, "PBEsol": 0.02, "LAK": 0.13, "PBEsol+SOC": 0.09}, {"member": "Ru at the Σ3 (112)[1-10] symmetric tilt boundary of Ir (fcc), 2.76 per nm²", "note": "The clean boundary has 0.575 fΩ m² in r²SCAN. In r²SCAN the guest hardly binds to this boundary, if at all, so it wouldn't gather there. Its site lies 2.8 Å from the plane, inside a grain. In r²SCAN and PBEsol and LAK and PBEsol+SOC this cell or the clean one lacks the second, refined self-consistent run, so their difference is less sure.", "r²SCAN": 0.024, "PBEsol": 0.023, "LAK": 0.025, "PBEsol+SOC": 0.026}, {"member": "Ru at the Σ3 (112)[1-10] symmetric tilt boundary of Mo (bcc), 2.74 per nm²", "note": "The clean boundary has 0.66 fΩ m² in r²SCAN. In r²SCAN and PBEsol and LAK this cell or the clean one lacks the second, refined self-consistent run, so their difference is less sure. In the transmission's longer slab r²SCAN leaves a force of 0.11 eV/Å on a relaxed atom.", "r²SCAN": 0.018, "PBEsol": 0.012, "LAK": 0.023}, {"member": "Ru at the Σ3 (112)[1-10] symmetric tilt boundary of Rh (fcc), 2.83 per nm²", "note": "The clean boundary has 0.368 fΩ m² in r²SCAN. In r²SCAN the guest hardly binds to this boundary, if at all, so it wouldn't gather there. Its site lies 2.8 Å from the plane, inside a grain. In r²SCAN and PBEsol and LAK this cell or the clean one lacks the second, refined self-consistent run, so their difference is less sure.", "r²SCAN": 0.031, "PBEsol": 0.027, "LAK": 0.033}, {"member": "Ru at the Σ3 (112)[1-10] symmetric tilt boundary of W (bcc), 2.71 per nm²", "note": "The clean boundary has 0.995 fΩ m² in r²SCAN. The methods differ by more than twofold on what the guest adds, so its size is unsettled. In r²SCAN and PBEsol and LAK and PBEsol+SOC this cell or the clean one lacks the second, refined self-consistent run, so their difference is less sure. In the transmission's longer slab r²SCAN leaves a force of 0.11 eV/Å on a relaxed atom.", "r²SCAN": 0.084, "PBEsol": 0.045, "LAK": 0.18, "PBEsol+SOC": 0.04}, {"member": "Ru at the Σ5 (001) twist boundary of Ir (fcc), 2.71 per nm²", "note": "The clean boundary has 0.604 fΩ m² in r²SCAN. In r²SCAN and PBEsol and LAK and PBEsol+SOC this cell or the clean one lacks the second, refined self-consistent run, so their difference is less sure.", "r²SCAN": 0.028, "PBEsol": 0.029, "LAK": 0.027, "PBEsol+SOC": 0.024}, {"member": "Ru at the Σ5 (001) twist boundary of Mo (bcc), 2.01 per nm²", "note": "The clean boundary has 1.12 fΩ m² in r²SCAN. In r²SCAN and PBEsol and LAK this cell or the clean one lacks the second, refined self-consistent run, so their difference is less sure. In the transmission's longer slab r²SCAN leaves a force of 0.11 eV/Å on a relaxed atom.", "r²SCAN": 0.08, "PBEsol": 0.07, "LAK": 0.09}, {"member": "Ru at the Σ5 (001) twist boundary of Rh (fcc), 2.77 per nm²", "note": "The clean boundary has 0.398 fΩ m² in r²SCAN. In r²SCAN and PBEsol and LAK this cell or the clean one lacks the second, refined self-consistent run, so their difference is less sure.", "r²SCAN": 0.03, "PBEsol": 0.033, "LAK": 0.027}, {"member": "Ru at the Σ5 (210)[001] symmetric tilt boundary of Ir (fcc), 3.03 per nm²", "note": "The clean boundary has 0.456 fΩ m² in r²SCAN. In r²SCAN the guest hardly binds to this boundary, if at all, so it wouldn't gather there. Its site lies 2.7 Å from the plane, inside a grain. In r²SCAN and PBEsol and LAK and PBEsol+SOC this cell or the clean one lacks the second, refined self-consistent run, so their difference is less sure.", "r²SCAN": 0.066, "PBEsol": 0.063, "LAK": 0.067, "PBEsol+SOC": 0.064}, {"member": "Ru at the Σ5 (210)[001] symmetric tilt boundary of Mo (bcc), 1.13 per nm²", "note": "The clean boundary has 0.946 fΩ m² in r²SCAN. In r²SCAN and PBEsol and LAK this cell or the clean one lacks the second, refined self-consistent run, so their difference is less sure.", "r²SCAN": -0.007, "PBEsol": -0.005, "LAK": -0.012}, {"member": "Ru at the Σ5 (210)[001] symmetric tilt boundary of Rh (fcc), 3.1 per nm²", "note": "The clean boundary has 0.309 fΩ m² in r²SCAN. In r²SCAN and PBEsol and LAK this cell or the clean one lacks the second, refined self-consistent run, so their difference is less sure. In the transmission's longer slab r²SCAN leaves a force of 0.11 eV/Å on a relaxed atom.", "r²SCAN": 0.068, "PBEsol": 0.067, "LAK": 0.069}, {"member": "Ru at the Σ5 (210)[001] symmetric tilt boundary of W (bcc), 1.11 per nm²", "note": "The clean boundary has 1.42 fΩ m² in r²SCAN. In r²SCAN and PBEsol and LAK and PBEsol+SOC this cell or the clean one lacks the second, refined self-consistent run, so their difference is less sure. In the transmission's longer slab r²SCAN leaves a force of 0.14 eV/Å on a relaxed atom.", "r²SCAN": -0.04, "PBEsol": -0.03, "LAK": 0.01, "PBEsol+SOC": -0.03}, {"member": "Ru at the Σ5 (310)[001] symmetric tilt boundary of Ir (fcc), 4.28 per nm²", "note": "The clean boundary has 0.789 fΩ m² in r²SCAN. In r²SCAN and PBEsol and LAK and PBEsol+SOC this cell or the clean one lacks the second, refined self-consistent run, so their difference is less sure. In the transmission's longer slab r²SCAN leaves a force of 0.10 eV/Å on a relaxed atom.", "r²SCAN": 0.048, "PBEsol": 0.048, "LAK": 0.047, "PBEsol+SOC": 0.038}, {"member": "Ru at the Σ5 (310)[001] symmetric tilt boundary of Mo (bcc), 3.19 per nm²", "note": "The clean boundary has 0.668 fΩ m² in r²SCAN. In r²SCAN and PBEsol and LAK this cell or the clean one lacks the second, refined self-consistent run, so their difference is less sure.", "r²SCAN": 0.091, "PBEsol": 0.092, "LAK": 0.087}, {"member": "Ru at the Σ5 (310)[001] symmetric tilt boundary of Rh (fcc), 4.38 per nm²", "note": "The clean boundary has 0.525 fΩ m² in r²SCAN. In r²SCAN and PBEsol and LAK this cell or the clean one lacks the second, refined self-consistent run, so their difference is less sure. In the transmission's longer slab r²SCAN leaves a force of 0.12 eV/Å on a relaxed atom.", "r²SCAN": 0.047, "PBEsol": 0.047, "LAK": 0.047}, {"member": "Ru at the Σ5 (310)[001] symmetric tilt boundary of W (bcc), 3.15 per nm²", "note": "The clean boundary has 1.13 fΩ m² in r²SCAN. In r²SCAN and PBEsol and LAK and PBEsol+SOC this cell or the clean one lacks the second, refined self-consistent run, so their difference is less sure.", "r²SCAN": 0.03, "PBEsol": 0.03, "LAK": 0.1, "PBEsol+SOC": 0.03}, {"member": "Ru at the Σ7 (321)[-111] symmetric tilt boundary of Ir (fcc), 3.62 per nm²", "note": "The clean boundary has 0.755 fΩ m² in r²SCAN. In r²SCAN the guest hardly binds to this boundary, if at all, so it wouldn't gather there. Its site lies 3.0 Å from the plane, inside a grain. In r²SCAN and PBEsol and LAK and PBEsol+SOC this cell or the clean one lacks the second, refined self-consistent run, so their difference is less sure.", "r²SCAN": 0.064, "PBEsol": 0.062, "LAK": 0.066, "PBEsol+SOC": 0.057}, {"member": "Ru at the Σ7 (321)[-111] symmetric tilt boundary of Mo (bcc), 2.69 per nm²", "note": "The clean boundary has 0.767 fΩ m² in r²SCAN. From its start at the searched site the grains slid by 0.5 Å, and neighbours' distances changed by up to 0.7 Å. So the boundary has changed its form, and the added resistance includes that. In r²SCAN and PBEsol and LAK this cell or the clean one lacks the second, refined self-consistent run, so their difference is less sure. In the transmission's longer slab r²SCAN leaves a force of 0.11 eV/Å on a relaxed atom.", "r²SCAN": 0.063, "PBEsol": 0.062, "LAK": 0.061}, {"member": "Ru at the Σ7 (321)[-111] symmetric tilt boundary of Rh (fcc), 3.7 per nm²", "note": "The clean boundary has 0.503 fΩ m² in r²SCAN. In r²SCAN and PBEsol and LAK this cell or the clean one lacks the second, refined self-consistent run, so their difference is less sure.", "r²SCAN": 0.036, "PBEsol": 0.034, "LAK": 0.04}, {"member": "Ru at the Σ9 (114)[1-10] symmetric tilt boundary of Ir (fcc), 3.19 per nm²", "note": "The clean boundary has 0.55 fΩ m² in r²SCAN. Few or none of the search's random starts led straight to this form, so a lower one may well exist. In r²SCAN the guest hardly binds to this boundary, if at all, so it wouldn't gather there. Its site lies 3.1 Å from the plane, inside a grain. In r²SCAN and PBEsol and LAK and PBEsol+SOC this cell or the clean one lacks the second, refined self-consistent run, so their difference is less sure.", "r²SCAN": 0.012, "PBEsol": 0.012, "LAK": 0.012, "PBEsol+SOC": 0.013}, {"member": "Ru at the Σ9 (114)[1-10] symmetric tilt boundary of Mo (bcc), 2.37 per nm²", "note": "The clean boundary has 0.891 fΩ m² in r²SCAN. In r²SCAN and PBEsol and LAK this cell or the clean one lacks the second, refined self-consistent run, so their difference is less sure.", "r²SCAN": 0.02, "PBEsol": 0.029, "LAK": 0.006}, {"member": "Ru at the Σ9 (114)[1-10] symmetric tilt boundary of Rh (fcc), 3.26 per nm²", "note": "The clean boundary has 0.41 fΩ m² in r²SCAN. In r²SCAN and PBEsol and LAK this cell or the clean one lacks the second, refined self-consistent run, so their difference is less sure.", "r²SCAN": 0.033, "PBEsol": 0.033, "LAK": 0.032}, {"member": "Ru at the Σ9 (114)[1-10] symmetric tilt boundary of W (bcc), 2.35 per nm²", "note": "The clean boundary has 1.32 fΩ m² in r²SCAN. In r²SCAN and PBEsol and LAK and PBEsol+SOC this cell or the clean one lacks the second, refined self-consistent run, so their difference is less sure. In the transmission's longer slab r²SCAN leaves a force of 0.11 eV/Å on a relaxed atom.", "r²SCAN": 0.11, "PBEsol": 0.12, "LAK": 0.08, "PBEsol+SOC": 0.06}, {"member": "Ru at the Σ9 (221)[1-10] symmetric tilt boundary of Ir (fcc), 2.25 per nm²", "note": "The clean boundary has 0.634 fΩ m² in r²SCAN. In r²SCAN and PBEsol and LAK and PBEsol+SOC this cell or the clean one lacks the second, refined self-consistent run, so their difference is less sure.", "r²SCAN": 0.02, "PBEsol": 0.021, "LAK": 0.023, "PBEsol+SOC": 0.021}, {"member": "Ru at the Σ9 (221)[1-10] symmetric tilt boundary of Mo (bcc), 3.36 per nm²", "note": "The clean boundary has 0.894 fΩ m² in r²SCAN. In r²SCAN and PBEsol and LAK this cell or the clean one lacks the second, refined self-consistent run, so their difference is less sure.", "r²SCAN": 0.021, "PBEsol": 0.006, "LAK": 0.049}, {"member": "Ru at the Σ9 (221)[1-10] symmetric tilt boundary of Rh (fcc), 2.31 per nm²", "note": "The clean boundary has 0.404 fΩ m² in r²SCAN. In r²SCAN and PBEsol and LAK this cell or the clean one lacks the second, refined self-consistent run, so their difference is less sure.", "r²SCAN": 0.035, "PBEsol": 0.035, "LAK": 0.035}, {"member": "Ru in place of Al at the (101)[010] symmetric tilt boundary of CuAl2 (θ phase), 4.34 per nm²", "note": "The clean boundary has 0.669 fΩ m² in r²SCAN. In r²SCAN and PBEsol and LAK this cell or the clean one lacks the second, refined self-consistent run, so their difference is less sure.", "r²SCAN": 0.676, "PBEsol": 0.624, "LAK": 0.693}, {"member": "Ru in place of Al at the (112)[1-10] symmetric tilt boundary of CuAl2 (θ phase), 1.21 per nm²", "note": "The clean boundary has 0.588 fΩ m² in r²SCAN. Its disturbed atoms lie in separate layers, or spread over more than 9 Å, so it may include a fault beside the named boundary, and its values are those of the whole. Few or none of the search's random starts led straight to this form, so a lower one may well exist. The dilute search set a lower form aside, since the host changed in it or the guest left. In r²SCAN and PBEsol and LAK this cell or the clean one lacks the second, refined self-consistent run, so their difference is less sure. In the transmission's longer slab r²SCAN leaves a force of 0.11 eV/Å on a relaxed atom.", "r²SCAN": 0.197, "PBEsol": 0.181, "LAK": 0.205}, {"member": "Ru in place of Al at the (211) twin boundary of CuAl2 (θ phase), 2.71 per nm²", "note": "The clean boundary has 0.914 fΩ m² in r²SCAN. Its disturbed atoms lie in separate layers, or spread over more than 9 Å, so it may include a fault beside the named boundary, and its values are those of the whole. In r²SCAN and PBEsol and LAK this cell or the clean one lacks the second, refined self-consistent run, so their difference is less sure.", "r²SCAN": 0.467, "PBEsol": 0.464, "LAK": 0.459}, {"member": "Ru in place of Al at the Σ11 (113)[1-10] symmetric tilt boundary of Al3Sc (L12), 1.81 per nm²", "note": "The clean boundary has 1.74 fΩ m² in r²SCAN. In r²SCAN the guest hardly binds to this boundary, if at all, so it wouldn't gather there. Its site lies 0.0 Å from the plane. The methods differ by more than twofold on what the guest adds, so its size is unsettled. In r²SCAN and PBEsol and LAK this cell or the clean one lacks the second, refined self-consistent run, so their difference is less sure.", "r²SCAN": 0.04, "PBEsol": 0.1, "LAK": 0.0}, {"member": "Ru in place of Al at the Σ3 (111)[1-10] symmetric tilt boundary of NiAl (CsCl type), 3.52 per nm²", "note": "The clean boundary has 0.7 fΩ m² in r²SCAN. In r²SCAN and PBEsol and LAK this cell or the clean one lacks the second, refined self-consistent run, so their difference is less sure.", "r²SCAN": 0.196, "PBEsol": 0.212, "LAK": 0.178}, {"member": "Ru in place of Al at the Σ3 (111)[1-10] symmetric tilt boundary of RuAl (CsCl type), 3.24 per nm²", "note": "The clean boundary has 1.5 fΩ m² in r²SCAN. In r²SCAN and PBEsol and LAK this cell or the clean one lacks the second, refined self-consistent run, so their difference is less sure.", "r²SCAN": -0.27, "PBEsol": -0.29, "LAK": -0.27}, {"member": "Ru in place of Al at the Σ3 (112)[1-10] symmetric tilt boundary of Al3Sc (L12), 1.22 per nm²", "note": "The clean boundary has 1.78 fΩ m² in r²SCAN. In r²SCAN and PBEsol and LAK this cell or the clean one lacks the second, refined self-consistent run, so their difference is less sure. In the transmission's longer slab r²SCAN leaves a force of 0.10 eV/Å on a relaxed atom.", "r²SCAN": 0.44, "PBEsol": 0.45, "LAK": 0.46}, {"member": "Ru in place of Al at the Σ3 (112)[1-10] symmetric tilt boundary of NiAl (CsCl type), 2.49 per nm²", "note": "The clean boundary has 0.291 fΩ m² in r²SCAN. The dilute search set a lower form aside, since the host changed in it or the guest left. From its start at the searched site the grains slid by 0.7 Å, and neighbours' distances changed by up to 0.4 Å. So the boundary has changed its form, and the added resistance includes that. In r²SCAN and PBEsol and LAK this cell or the clean one lacks the second, refined self-consistent run, so their difference is less sure.", "r²SCAN": 0.245, "PBEsol": 0.249, "LAK": 0.235}, {"member": "Ru in place of Al at the Σ3 (112)[1-10] symmetric tilt boundary of RuAl (CsCl type), 2.29 per nm²", "note": "The clean boundary has 0.655 fΩ m² in r²SCAN. In r²SCAN and PBEsol and LAK this cell or the clean one lacks the second, refined self-consistent run, so their difference is less sure.", "r²SCAN": 0.479, "PBEsol": 0.455, "LAK": 0.504}, {"member": "Ru in place of Al at the Σ5 (210)[001] symmetric tilt boundary of Al3Sc (L12), 2.68 per nm²", "note": "The clean boundary has 1.54 fΩ m² in r²SCAN. In r²SCAN and PBEsol and LAK this cell or the clean one lacks the second, refined self-consistent run, so their difference is less sure.", "r²SCAN": 1.03, "PBEsol": 0.99, "LAK": 1.08}, {"member": "Ru in place of Al at the Σ5 (210)[001] symmetric tilt boundary of NiAl (CsCl type), 2.73 per nm²", "note": "The clean boundary has 0.817 fΩ m² in r²SCAN. In r²SCAN and PBEsol and LAK this cell or the clean one lacks the second, refined self-consistent run, so their difference is less sure.", "r²SCAN": 0.164, "PBEsol": 0.162, "LAK": 0.181}, {"member": "Ru in place of Al at the Σ5 (210)[001] symmetric tilt boundary of RuAl (CsCl type), 2.51 per nm²", "r²SCAN": 0.3, "PBEsol": 0.15, "LDA": 0.14}, {"member": "Ru in place of Al at the Σ5 (310)[001] symmetric tilt boundary of Al3Sc (L12), 1.89 per nm²", "note": "The clean boundary has 1.79 fΩ m² in r²SCAN. In r²SCAN and PBEsol and LAK this cell or the clean one lacks the second, refined self-consistent run, so their difference is less sure.", "r²SCAN": -0.12, "PBEsol": -0.11, "LAK": -0.12}, {"member": "Ru in place of Al at the Σ5 (310)[001] symmetric tilt boundary of CuAl2 (θ phase), 2.2 per nm²", "note": "The clean boundary has 0.502 fΩ m² in r²SCAN. Its disturbed atoms lie in separate layers, or spread over more than 9 Å, so it may include a fault beside the named boundary, and its values are those of the whole. In r²SCAN and PBEsol and LAK this cell or the clean one lacks the second, refined self-consistent run, so their difference is less sure.", "r²SCAN": 0.35, "PBEsol": 0.363, "LAK": 0.357}, {"member": "Ru in place of Al at the Σ5 (310)[001] symmetric tilt boundary of NiAl (CsCl type), 3.86 per nm²", "note": "The clean boundary has 0.575 fΩ m² in r²SCAN. From its start at the searched site the grains slid by 0.7 Å, and neighbours' distances changed by up to 0.7 Å. So the boundary has changed its form, and the added resistance includes that. In r²SCAN and PBEsol and LAK this cell or the clean one lacks the second, refined self-consistent run, so their difference is less sure.", "r²SCAN": 0.294, "PBEsol": 0.301, "LAK": 0.293}, {"member": "Ru in place of Al at the Σ5 (310)[001] symmetric tilt boundary of RuAl (CsCl type), 3.55 per nm²", "note": "The clean boundary has 2.39 fΩ m² in r²SCAN. In r²SCAN and PBEsol and LAK this cell or the clean one lacks the second, refined self-consistent run, so their difference is less sure. In the transmission's longer slab r²SCAN leaves a force of 0.11 eV/Å on a relaxed atom.", "r²SCAN": 0.15, "PBEsol": 0.14, "LAK": 0.15}, {"member": "Ru in place of Al at the Σ7 (321)[-111] symmetric tilt boundary of NiAl (CsCl type), 3.26 per nm²", "note": "The clean boundary has 0.739 fΩ m² in r²SCAN. In r²SCAN and PBEsol and LAK this cell or the clean one lacks the second, refined self-consistent run, so their difference is less sure.", "r²SCAN": 0.333, "PBEsol": 0.308, "LAK": 0.354}, {"member": "Ru in place of Al at the Σ7 (321)[-111] symmetric tilt boundary of RuAl (CsCl type), 3.0 per nm²", "note": "The clean boundary has 1.12 fΩ m² in r²SCAN. In r²SCAN and PBEsol and LAK this cell or the clean one lacks the second, refined self-consistent run, so their difference is less sure.", "r²SCAN": 0.23, "PBEsol": 0.21, "LAK": 0.25}, {"member": "Ru in place of Al at the Σ9 (221)[1-10] symmetric tilt boundary of NiAl (CsCl type), 4.06 per nm²", "note": "The clean boundary has 1.11 fΩ m² in r²SCAN. Few or none of the search's random starts led straight to this form, so a lower one may well exist. In r²SCAN and PBEsol and LAK this cell or the clean one lacks the second, refined self-consistent run, so their difference is less sure.", "r²SCAN": 0.37, "PBEsol": 0.37, "LAK": 0.38}, {"member": "Ru in place of Al at the Σ9 (221)[1-10] symmetric tilt boundary of RuAl (CsCl type), 3.75 per nm²", "note": "The clean boundary has 0.85 fΩ m² in r²SCAN. In r²SCAN and PBEsol and LAK this cell or the clean one lacks the second, refined self-consistent run, so their difference is less sure.", "r²SCAN": 0.619, "PBEsol": 0.587, "LAK": 0.65}, {"member": "Ru in place of Co at the Σ11 (113)[1-10] symmetric tilt boundary of CoSi2 (fluorite), 2.13 per nm²", "note": "The clean boundary has 1.99 fΩ m² in r²SCAN. In r²SCAN and PBEsol and LAK this cell or the clean one lacks the second, refined self-consistent run, so their difference is less sure.", "r²SCAN": -0.36, "PBEsol": -0.31, "LAK": -0.39}, {"member": "Ru in place of Co at the Σ3 (112)[1-10] symmetric tilt boundary of CoSi2 (fluorite), 2.89 per nm²", "note": "The clean boundary has 1.71 fΩ m² in r²SCAN. In r²SCAN and PBEsol and LAK this cell or the clean one lacks the second, refined self-consistent run, so their difference is less sure.", "r²SCAN": 0.16, "PBEsol": 0.14, "LAK": 0.2}, {"member": "Ru in place of Co at the Σ5 (310)[001] symmetric tilt boundary of CoSi2 (fluorite), 1.12 per nm²", "note": "The clean boundary has 2.35 fΩ m² in r²SCAN. Few or none of the search's random starts led straight to this form, so a lower one may well exist. In r²SCAN and PBEsol and LAK this cell or the clean one lacks the second, refined self-consistent run, so their difference is less sure.", "r²SCAN": -0.01, "PBEsol": 0.03, "LAK": -0.04}, {"member": "Ru in place of Co at the Σ9 (221)[1-10] symmetric tilt boundary of CoSi2 (fluorite), 2.36 per nm²", "note": "The clean boundary has 1.98 fΩ m² in r²SCAN. In r²SCAN and PBEsol and LAK this cell or the clean one lacks the second, refined self-consistent run, so their difference is less sure.", "r²SCAN": -0.2, "PBEsol": -0.18, "LAK": -0.22}, {"member": "Ru in place of Cu at the (101)[010] symmetric tilt boundary of CuAl2 (θ phase), 4.34 per nm²", "note": "The clean boundary has 0.669 fΩ m² in r²SCAN. In r²SCAN and PBEsol and LAK this cell or the clean one lacks the second, refined self-consistent run, so their difference is less sure.", "r²SCAN": 0.794, "PBEsol": 0.704, "LAK": 0.826}, {"member": "Ru in place of Cu at the (112)[1-10] symmetric tilt boundary of CuAl2 (θ phase), 1.21 per nm²", "note": "The clean boundary has 0.588 fΩ m² in r²SCAN. Its disturbed atoms lie in separate layers, or spread over more than 9 Å, so it may include a fault beside the named boundary, and its values are those of the whole. Few or none of the search's random starts led straight to this form, so a lower one may well exist. In r²SCAN and PBEsol and LAK this cell or the clean one lacks the second, refined self-consistent run, so their difference is less sure. In the transmission's longer slab r²SCAN leaves a force of 0.11 eV/Å on a relaxed atom.", "r²SCAN": 0.136, "PBEsol": 0.128, "LAK": 0.142}, {"member": "Ru in place of Cu at the (211) twin boundary of CuAl2 (θ phase), 2.71 per nm²", "note": "The clean boundary has 0.914 fΩ m² in r²SCAN. Its disturbed atoms lie in separate layers, or spread over more than 9 Å, so it may include a fault beside the named boundary, and its values are those of the whole. In r²SCAN and PBEsol and LAK this cell or the clean one lacks the second, refined self-consistent run, so their difference is less sure.", "r²SCAN": 0.199, "PBEsol": 0.193, "LAK": 0.192}, {"member": "Ru in place of Cu at the Σ5 (310)[001] symmetric tilt boundary of CuAl2 (θ phase), 2.2 per nm²", "note": "The clean boundary has 0.502 fΩ m² in r²SCAN. Its disturbed atoms lie in separate layers, or spread over more than 9 Å, so it may include a fault beside the named boundary, and its values are those of the whole. In r²SCAN the guest hardly binds to this boundary, if at all, so it wouldn't gather there. Its site lies 2.0 Å from the plane. In r²SCAN and PBEsol and LAK this cell or the clean one lacks the second, refined self-consistent run, so their difference is less sure.", "r²SCAN": 0.221, "PBEsol": 0.226, "LAK": 0.22}, {"member": "Ru in place of Mo at the (112)[1-10] symmetric tilt boundary of MoSi2 (C11b), 2.44 per nm²", "note": "The clean boundary has 14.8 fΩ m² in r²SCAN. In r²SCAN and PBEsol and LAK this cell or the clean one lacks the second, refined self-consistent run, so their difference is less sure. That matters more in this crystal. In the transmission's longer slab r²SCAN leaves a force of 0.12 eV/Å on a relaxed atom. In r²SCAN, PBEsol and LAK: a crystal has few channels. ", "r²SCAN": 19.4, "PBEsol": 15.5, "LAK": 22.4}, {"member": "Ru in place of Ni at the (011) twin boundary of NiSi (MnP type), 3.01 per nm²", "note": "The clean boundary has 1.84 fΩ m² in r²SCAN. In r²SCAN and PBEsol and LAK this cell or the clean one lacks the second, refined self-consistent run, so their difference is less sure.", "r²SCAN": 0.43, "PBEsol": 0.43, "LAK": 0.44}, {"member": "Ru in place of Ni at the (101) twin boundary of NiSi (MnP type), 1.98 per nm²", "note": "The clean boundary has 1.67 fΩ m² in r²SCAN. Few or none of the search's random starts led straight to this form, so a lower one may well exist. In r²SCAN the guest hardly binds to this boundary, if at all, so it wouldn't gather there. Its site lies 1.7 Å from the plane. In r²SCAN and PBEsol and LAK this cell or the clean one lacks the second, refined self-consistent run, so their difference is less sure.", "r²SCAN": 0.92, "PBEsol": 0.84, "LAK": 1.01}, {"member": "Ru in place of Ni at the (110) twin boundary of NiSi (MnP type), 2.94 per nm²", "note": "The clean boundary has 1.17 fΩ m² in r²SCAN. In r²SCAN and PBEsol and LAK this cell or the clean one lacks the second, refined self-consistent run, so their difference is less sure.", "r²SCAN": 0.59, "PBEsol": 0.56, "LAK": 0.61}, {"member": "Ru in place of Ni at the (111) twin boundary of NiSi (MnP type), 2.63 per nm²", "note": "The clean boundary has 1.55 fΩ m² in r²SCAN. In r²SCAN and PBEsol and LAK this cell or the clean one lacks the second, refined self-consistent run, so their difference is less sure.", "r²SCAN": -0.01, "PBEsol": 0.03, "LAK": -0.05}, {"member": "Ru in place of Ni at the Σ3 (111)[1-10] symmetric tilt boundary of NiAl (CsCl type), 3.52 per nm²", "note": "The clean boundary has 0.7 fΩ m² in r²SCAN. In r²SCAN and PBEsol and LAK this cell or the clean one lacks the second, refined self-consistent run, so their difference is less sure.", "r²SCAN": 0.204, "PBEsol": 0.192, "LAK": 0.219}, {"member": "Ru in place of Ni at the Σ3 (112)[1-10] symmetric tilt boundary of NiAl (CsCl type), 2.49 per nm²", "note": "The clean boundary has 0.291 fΩ m² in r²SCAN. In r²SCAN and PBEsol and LAK this cell or the clean one lacks the second, refined self-consistent run, so their difference is less sure.", "r²SCAN": 0.179, "PBEsol": 0.177, "LAK": 0.187}, {"member": "Ru in place of Ni at the Σ5 (310)[001] symmetric tilt boundary of NiAl (CsCl type), 3.86 per nm²", "note": "The clean boundary has 0.575 fΩ m² in r²SCAN. In r²SCAN and PBEsol and LAK this cell or the clean one lacks the second, refined self-consistent run, so their difference is less sure.", "r²SCAN": 0.067, "PBEsol": 0.065, "LAK": 0.069}, {"member": "Ru in place of Ni at the Σ7 (321)[-111] symmetric tilt boundary of NiAl (CsCl type), 3.26 per nm²", "note": "The clean boundary has 0.739 fΩ m² in r²SCAN. In r²SCAN and PBEsol and LAK this cell or the clean one lacks the second, refined self-consistent run, so their difference is less sure.", "r²SCAN": 0.22, "PBEsol": 0.214, "LAK": 0.222}, {"member": "Ru in place of Ni at the Σ9 (221)[1-10] symmetric tilt boundary of NiAl (CsCl type), 4.06 per nm²", "note": "The clean boundary has 1.11 fΩ m² in r²SCAN. Few or none of the search's random starts led straight to this form, so a lower one may well exist. In r²SCAN the guest hardly binds to this boundary, if at all, so it wouldn't gather there. Its site lies 1.4 Å from the plane. In r²SCAN and PBEsol and LAK this cell or the clean one lacks the second, refined self-consistent run, so their difference is less sure.", "r²SCAN": 0.03, "PBEsol": 0.03, "LAK": 0.02}, {"member": "Ru in place of Sc at the Σ11 (113)[1-10] symmetric tilt boundary of Al3Sc (L12), 1.81 per nm²", "note": "The clean boundary has 1.74 fΩ m² in r²SCAN. In r²SCAN and PBEsol and LAK this cell or the clean one lacks the second, refined self-consistent run, so their difference is less sure.", "r²SCAN": 0.27, "PBEsol": 0.26, "LAK": 0.26}, {"member": "Ru in place of Sc at the Σ3 (112)[1-10] symmetric tilt boundary of Al3Sc (L12), 1.22 per nm²", "note": "The clean boundary has 1.78 fΩ m² in r²SCAN. In r²SCAN and PBEsol and LAK this cell or the clean one lacks the second, refined self-consistent run, so their difference is less sure. In the transmission's longer slab r²SCAN leaves a force of 0.10 eV/Å on a relaxed atom.", "r²SCAN": 0.22, "PBEsol": 0.25, "LAK": 0.23}, {"member": "Ru in place of Sc at the Σ5 (210)[001] symmetric tilt boundary of Al3Sc (L12), 2.68 per nm²", "note": "The clean boundary has 1.54 fΩ m² in r²SCAN. In r²SCAN and PBEsol and LAK this cell or the clean one lacks the second, refined self-consistent run, so their difference is less sure.", "r²SCAN": 0.42, "PBEsol": 0.45, "LAK": 0.43}, {"member": "Ru in place of Sc at the Σ5 (310)[001] symmetric tilt boundary of Al3Sc (L12), 1.89 per nm²", "note": "The clean boundary has 1.79 fΩ m² in r²SCAN. In r²SCAN and PBEsol and LAK this cell or the clean one lacks the second, refined self-consistent run, so their difference is less sure.", "r²SCAN": 0.45, "PBEsol": 0.44, "LAK": 0.47}, {"member": "Ru in place of Si at the (011) twin boundary of NiSi (MnP type), 3.01 per nm²", "note": "The clean boundary has 1.84 fΩ m² in r²SCAN. From its start at the searched site the grains slid by 1.6 Å, and neighbours' distances changed by up to 1.2 Å. So the boundary has changed its form, and the added resistance includes that. In r²SCAN and PBEsol and LAK this cell or the clean one lacks the second, refined self-consistent run, so their difference is less sure.", "r²SCAN": 0.8, "PBEsol": 0.77, "LAK": 0.86}, {"member": "Ru in place of Si at the (011) twin boundary of TiSi2 (C54), 3.53 per nm²", "note": "The clean boundary has 0.826 fΩ m² in r²SCAN. In r²SCAN and PBEsol and LAK this cell or the clean one lacks the second, refined self-consistent run, so their difference is less sure.", "r²SCAN": 1.19, "PBEsol": 1.2, "LAK": 1.16}, {"member": "Ru in place of Si at the (101) twin boundary of NiSi (MnP type), 0.99 per nm²", "note": "The clean boundary has 1.67 fΩ m² in r²SCAN. Few or none of the search's random starts led straight to this form, so a lower one may well exist. In r²SCAN and PBEsol and LAK this cell or the clean one lacks the second, refined self-consistent run, so their difference is less sure.", "r²SCAN": 0.74, "PBEsol": 0.69, "LAK": 0.78}, {"member": "Ru in place of Si at the (101) twin boundary of TiSi2 (C54), 2.49 per nm²", "note": "The clean boundary has 0.982 fΩ m² in r²SCAN. In r²SCAN and PBEsol and LAK this cell or the clean one lacks the second, refined self-consistent run, so their difference is less sure.", "r²SCAN": 0.707, "PBEsol": 0.73, "LAK": 0.703}, {"member": "Ru in place of Si at the (110) twin boundary of NiSi (MnP type), 2.94 per nm²", "note": "The clean boundary has 1.17 fΩ m² in r²SCAN. In r²SCAN and PBEsol and LAK this cell or the clean one lacks the second, refined self-consistent run, so their difference is less sure.", "r²SCAN": 0.62, "PBEsol": 0.58, "LAK": 0.64}, {"member": "Ru in place of Si at the (112)[1-10] symmetric tilt boundary of MoSi2 (C11b), 1.22 per nm²", "note": "The clean boundary has 14.8 fΩ m² in r²SCAN. In r²SCAN and PBEsol and LAK this cell or the clean one lacks the second, refined self-consistent run, so their difference is less sure. That matters more in this crystal. In the transmission's longer slab r²SCAN leaves a force of 0.11 eV/Å on a relaxed atom. In r²SCAN, PBEsol and LAK: a crystal has few channels. ", "r²SCAN": 29.6, "PBEsol": 24.8, "LAK": 31.7}, {"member": "Ru in place of Si at the (113) twin boundary of TiSi2 (C54), 2.79 per nm²", "note": "The clean boundary has 1.67 fΩ m² in r²SCAN. From its start at the searched site the grains slid by 0.9 Å, and neighbours' distances changed by up to 0.8 Å. So the boundary has changed its form, and the added resistance includes that. In r²SCAN and PBEsol and LAK this cell or the clean one lacks the second, refined self-consistent run, so their difference is less sure.", "r²SCAN": 0.03, "PBEsol": 0.03, "LAK": 0.05}, {"member": "Ru in place of Si at the (131) twin boundary of TiSi2 (C54), 2.74 per nm²", "note": "The clean boundary has 1.94 fΩ m² in r²SCAN. From its start at the searched site the grains slid by 0.3 Å, and neighbours' distances changed by up to 0.6 Å. So the boundary has changed its form, and the added resistance includes that. In r²SCAN and PBEsol and LAK this cell or the clean one lacks the second, refined self-consistent run, so their difference is less sure.", "r²SCAN": 0.08, "PBEsol": 0.06, "LAK": 0.09}, {"member": "Ru in place of Si at the Σ11 (113)[1-10] symmetric tilt boundary of CoSi2 (fluorite), 2.13 per nm²", "note": "The clean boundary has 1.99 fΩ m² in r²SCAN. In r²SCAN and PBEsol and LAK this cell or the clean one lacks the second, refined self-consistent run, so their difference is less sure.", "r²SCAN": -0.03, "PBEsol": -0.01, "LAK": -0.03}, {"member": "Ru in place of Si at the Σ5 (310)[001] symmetric tilt boundary of CoSi2 (fluorite), 1.12 per nm²", "note": "The clean boundary has 2.35 fΩ m² in r²SCAN. Few or none of the search's random starts led straight to this form, so a lower one may well exist. In r²SCAN and PBEsol and LAK this cell or the clean one lacks the second, refined self-consistent run, so their difference is less sure.", "r²SCAN": 0.39, "PBEsol": 0.39, "LAK": 0.39}, {"member": "Ru in place of Si at the Σ9 (221)[1-10] symmetric tilt boundary of CoSi2 (fluorite), 2.36 per nm²", "note": "The clean boundary has 1.98 fΩ m² in r²SCAN. In r²SCAN and PBEsol and LAK this cell or the clean one lacks the second, refined self-consistent run, so their difference is less sure.", "r²SCAN": 0.82, "PBEsol": 0.7, "LAK": 0.89}, {"member": "Ru in place of Ti at the (011) twin boundary of TiSi2 (C54), 3.53 per nm²", "note": "The clean boundary has 0.826 fΩ m² in r²SCAN. In r²SCAN the guest hardly binds to this boundary, if at all, so it wouldn't gather there. Its site lies 3.0 Å from the plane, inside a grain. In r²SCAN and PBEsol and LAK this cell or the clean one lacks the second, refined self-consistent run, so their difference is less sure.", "r²SCAN": 1.93, "PBEsol": 1.96, "LAK": 1.93}, {"member": "Ru in place of Ti at the (113) twin boundary of TiSi2 (C54), 2.79 per nm²", "note": "The clean boundary has 1.67 fΩ m² in r²SCAN. From its start at the searched site the grains slid by 0.4 Å, and neighbours' distances changed by up to 0.5 Å. So the boundary has changed its form, and the added resistance includes that. In r²SCAN and PBEsol and LAK this cell or the clean one lacks the second, refined self-consistent run, so their difference is less sure.", "r²SCAN": 0.76, "PBEsol": 0.74, "LAK": 0.74}, {"member": "Ru in place of Ti at the (131) twin boundary of TiSi2 (C54), 2.74 per nm²", "note": "The clean boundary has 1.94 fΩ m² in r²SCAN. In r²SCAN and PBEsol and LAK this cell or the clean one lacks the second, refined self-consistent run, so their difference is less sure.", "r²SCAN": 0.79, "PBEsol": 0.81, "LAK": 0.82}], "agreement": {"margin": 0.004, "PBEsol against r²SCAN": {"on_each_member's_sign": {"agree": 110, "disagree": 2}, "on_each_pair's_order": {"agree": 5891, "disagree": 130, "too_close_to_tell": 195}, "mean_difference": -0.0797, "mean_absolute_difference_as_percent_of_the_mean_size": 13.6, "mean_absolute_difference_in_changes_between_members_as_percent_of_their_mean_size": 15.7}, "LAK against r²SCAN": {"on_each_member's_sign": {"agree": 102, "disagree": 1, "too_close_to_tell": 1}, "on_each_pair's_order": {"agree": 5113, "disagree": 90, "too_close_to_tell": 153}, "mean_difference": 0.056, "mean_absolute_difference_as_percent_of_the_mean_size": 8.8, "mean_absolute_difference_in_changes_between_members_as_percent_of_their_mean_size": 9.7}, "PBEsol+SOC against r²SCAN": {"on_each_member's_sign": {"agree": 14, "disagree": 0}, "on_each_pair's_order": {"agree": 70, "disagree": 4, "too_close_to_tell": 17}, "mean_difference": -0.0054, "mean_absolute_difference_as_percent_of_the_mean_size": 25.1, "mean_absolute_difference_in_changes_between_members_as_percent_of_their_mean_size": 45.3}, "LDA against r²SCAN": {"on_each_member's_sign": {"agree": 8, "disagree": 0}, "on_each_pair's_order": {"agree": 24, "disagree": 4}, "mean_difference": 0.0354, "mean_absolute_difference_as_percent_of_the_mean_size": 21.5, "mean_absolute_difference_in_changes_between_members_as_percent_of_their_mean_size": 66.2}}}, {"quantity": "the added resistance, in % of the clean boundary's", "methods_and_checks": [{"for": ["Ru at the Σ11 (113)[1-10] symmetric tilt boundary of Cu (fcc), 3.14 per nm²", "Ru at the Σ11 (332)[1-10] symmetric tilt boundary of Cu (fcc), 3.34 per nm²", "Ru at the Σ13 (431)[-111] symmetric tilt boundary of Cu (fcc), 3.07 per nm²", "Ru at the Σ19 (331)[1-10] symmetric tilt boundary of Cu (fcc), 3.59 per nm²", "Ru at the Σ27 (115)[1-10] symmetric tilt boundary of Cu (fcc), 3.01 per nm²", "Ru at the Σ3 (111)[1-10] symmetric tilt boundary of Cu (fcc), 3.01 per nm²", "Ru at the Σ3 (112)[1-10] symmetric tilt boundary of Cu (fcc), 3.19 per nm²", "Ru at the Σ7 (111) twist boundary of Cu (fcc), 2.58 per nm²", "Ru at the Σ9 (111)/(-1-15)[1-10] asymmetric tilt boundary of Cu (fcc), 3.01 per nm²", "Ru at the Σ9 (114)[1-10] symmetric tilt boundary of Cu (fcc), 3.69 per nm²", "Ru at the Σ9 (221)[1-10] symmetric tilt boundary of Cu (fcc), 2.61 per nm²", "Ru at the Σ11 (113)[1-10] symmetric tilt boundary of Mo (bcc), 3.04 per nm²", "Ru at the Σ11 (113)[1-10] symmetric tilt boundary of Rh (fcc), 2.78 per nm²", "Ru at the Σ11 (332)[1-10] symmetric tilt boundary of Mo (bcc), 4.3 per nm²", "Ru at the Σ13 (431)[-111] symmetric tilt boundary of Mo (bcc), 3.95 per nm²", "Ru at the Σ13 (510)[001] symmetric tilt boundary of Mo (bcc), 3.95 per nm²", "Ru at the Σ17 (530)[001] symmetric tilt boundary of Mo (bcc), 3.46 per nm²", "Ru at the Σ19 (116)[1-10] symmetric tilt boundary of Mo (bcc), 1.63 per nm²", "Ru at the Σ3 (110) twist boundary of Mo (bcc), 2.37 per nm²", "Ru at the Σ3 (111)[1-10] symmetric tilt boundary of Mo (bcc), 2.91 per nm²", "Ru at the Σ3 (111)[1-10] symmetric tilt boundary of Rh (fcc), 3.2 per nm²", "Ru at the Σ3 (112)[1-10] symmetric tilt boundary of Mo (bcc), 2.74 per nm²", "Ru at the Σ3 (112)[1-10] symmetric tilt boundary of Rh (fcc), 2.83 per nm²", "Ru at the Σ5 (001) twist boundary of Mo (bcc), 2.01 per nm²", "Ru at the Σ5 (001) twist boundary of Rh (fcc), 2.77 per nm²", "Ru at the Σ5 (210)[001] symmetric tilt boundary of Mo (bcc), 1.13 per nm²", "Ru at the Σ5 (210)[001] symmetric tilt boundary of Rh (fcc), 3.1 per nm²", "Ru at the Σ5 (310)[001] symmetric tilt boundary of Mo (bcc), 3.19 per nm²", "Ru at the Σ5 (310)[001] symmetric tilt boundary of Rh (fcc), 4.38 per nm²", "Ru at the Σ7 (321)[-111] symmetric tilt boundary of Mo (bcc), 2.69 per nm²", "Ru at the Σ7 (321)[-111] symmetric tilt boundary of Rh (fcc), 3.7 per nm²", "Ru at the Σ9 (114)[1-10] symmetric tilt boundary of Mo (bcc), 2.37 per nm²", "Ru at the Σ9 (114)[1-10] symmetric tilt boundary of Rh (fcc), 3.26 per nm²", "Ru at the Σ9 (221)[1-10] symmetric tilt boundary of Mo (bcc), 3.36 per nm²", "Ru at the Σ9 (221)[1-10] symmetric tilt boundary of Rh (fcc), 2.31 per nm²", "Ru in place of Al at the (101)[010] symmetric tilt boundary of CuAl2 (θ phase), 4.34 per nm²", "Ru in place of Al at the (112)[1-10] symmetric tilt boundary of CuAl2 (θ phase), 1.21 per nm²", "Ru in place of Al at the (211) twin boundary of CuAl2 (θ phase), 2.71 per nm²", "Ru in place of Al at the Σ11 (113)[1-10] symmetric tilt boundary of Al3Sc (L12), 1.81 per nm²", "Ru in place of Al at the Σ3 (111)[1-10] symmetric tilt boundary of NiAl (CsCl type), 3.52 per nm²", "Ru in place of Al at the Σ3 (111)[1-10] symmetric tilt boundary of RuAl (CsCl type), 3.24 per nm²", "Ru in place of Al at the Σ3 (112)[1-10] symmetric tilt boundary of Al3Sc (L12), 1.22 per nm²", "Ru in place of Al at the Σ3 (112)[1-10] symmetric tilt boundary of NiAl (CsCl type), 2.49 per nm²", "Ru in place of Al at the Σ3 (112)[1-10] symmetric tilt boundary of RuAl (CsCl type), 2.29 per nm²", "Ru in place of Al at the Σ5 (210)[001] symmetric tilt boundary of Al3Sc (L12), 2.68 per nm²", "Ru in place of Al at the Σ5 (210)[001] symmetric tilt boundary of NiAl (CsCl type), 2.73 per nm²", "Ru in place of Al at the Σ5 (310)[001] symmetric tilt boundary of Al3Sc (L12), 1.89 per nm²", "Ru in place of Al at the Σ5 (310)[001] symmetric tilt boundary of CuAl2 (θ phase), 2.2 per nm²", "Ru in place of Al at the Σ5 (310)[001] symmetric tilt boundary of NiAl (CsCl type), 3.86 per nm²", "Ru in place of Al at the Σ5 (310)[001] symmetric tilt boundary of RuAl (CsCl type), 3.55 per nm²", "Ru in place of Al at the Σ7 (321)[-111] symmetric tilt boundary of NiAl (CsCl type), 3.26 per nm²", "Ru in place of Al at the Σ7 (321)[-111] symmetric tilt boundary of RuAl (CsCl type), 3.0 per nm²", "Ru in place of Al at the Σ9 (221)[1-10] symmetric tilt boundary of NiAl (CsCl type), 4.06 per nm²", "Ru in place of Al at the Σ9 (221)[1-10] symmetric tilt boundary of RuAl (CsCl type), 3.75 per nm²", "Ru in place of Co at the Σ11 (113)[1-10] symmetric tilt boundary of CoSi2 (fluorite), 2.13 per nm²", "Ru in place of Co at the Σ3 (112)[1-10] symmetric tilt boundary of CoSi2 (fluorite), 2.89 per nm²", "Ru in place of Co at the Σ5 (310)[001] symmetric tilt boundary of CoSi2 (fluorite), 1.12 per nm²", "Ru in place of Co at the Σ9 (221)[1-10] symmetric tilt boundary of CoSi2 (fluorite), 2.36 per nm²", "Ru in place of Cu at the (101)[010] symmetric tilt boundary of CuAl2 (θ phase), 4.34 per nm²", "Ru in place of Cu at the (112)[1-10] symmetric tilt boundary of CuAl2 (θ phase), 1.21 per nm²", "Ru in place of Cu at the (211) twin boundary of CuAl2 (θ phase), 2.71 per nm²", "Ru in place of Cu at the Σ5 (310)[001] symmetric tilt boundary of CuAl2 (θ phase), 2.2 per nm²", "Ru in place of Mo at the (112)[1-10] symmetric tilt boundary of MoSi2 (C11b), 2.44 per nm²", "Ru in place of Ni at the (011) twin boundary of NiSi (MnP type), 3.01 per nm²", "Ru in place of Ni at the (101) twin boundary of NiSi (MnP type), 1.98 per nm²", "Ru in place of Ni at the (110) twin boundary of NiSi (MnP type), 2.94 per nm²", "Ru in place of Ni at the (111) twin boundary of NiSi (MnP type), 2.63 per nm²", "Ru in place of Ni at the Σ3 (111)[1-10] symmetric tilt boundary of NiAl (CsCl type), 3.52 per nm²", "Ru in place of Ni at the Σ3 (112)[1-10] symmetric tilt boundary of NiAl (CsCl type), 2.49 per nm²", "Ru in place of Ni at the Σ5 (310)[001] symmetric tilt boundary of NiAl (CsCl type), 3.86 per nm²", "Ru in place of Ni at the Σ7 (321)[-111] symmetric tilt boundary of NiAl (CsCl type), 3.26 per nm²", "Ru in place of Ni at the Σ9 (221)[1-10] symmetric tilt boundary of NiAl (CsCl type), 4.06 per nm²", "Ru in place of Sc at the Σ11 (113)[1-10] symmetric tilt boundary of Al3Sc (L12), 1.81 per nm²", "Ru in place of Sc at the Σ3 (112)[1-10] symmetric tilt boundary of Al3Sc (L12), 1.22 per nm²", "Ru in place of Sc at the Σ5 (210)[001] symmetric tilt boundary of Al3Sc (L12), 2.68 per nm²", "Ru in place of Sc at the Σ5 (310)[001] symmetric tilt boundary of Al3Sc (L12), 1.89 per nm²", "Ru in place of Si at the (011) twin boundary of NiSi (MnP type), 3.01 per nm²", "Ru in place of Si at the (011) twin boundary of TiSi2 (C54), 3.53 per nm²", "Ru in place of Si at the (101) twin boundary of NiSi (MnP type), 0.99 per nm²", "Ru in place of Si at the (101) twin boundary of TiSi2 (C54), 2.49 per nm²", "Ru in place of Si at the (110) twin boundary of NiSi (MnP type), 2.94 per nm²", "Ru in place of Si at the (112)[1-10] symmetric tilt boundary of MoSi2 (C11b), 1.22 per nm²", "Ru in place of Si at the (113) twin boundary of TiSi2 (C54), 2.79 per nm²", "Ru in place of Si at the (131) twin boundary of TiSi2 (C54), 2.74 per nm²", "Ru in place of Si at the Σ11 (113)[1-10] symmetric tilt boundary of CoSi2 (fluorite), 2.13 per nm²", "Ru in place of Si at the Σ5 (310)[001] symmetric tilt boundary of CoSi2 (fluorite), 1.12 per nm²", "Ru in place of Si at the Σ9 (221)[1-10] symmetric tilt boundary of CoSi2 (fluorite), 2.36 per nm²", "Ru in place of Ti at the (011) twin boundary of TiSi2 (C54), 3.53 per nm²", "Ru in place of Ti at the (113) twin boundary of TiSi2 (C54), 2.79 per nm²", "Ru in place of Ti at the (131) twin boundary of TiSi2 (C54), 2.74 per nm²"], "about": "Landauer transmission from plane-wave DFT, in r²SCAN, PBEsol and LAK (the meta-GGA of Lebeda, Aschebrock and Kümmel), across one flat, ordered boundary that r²SCAN relaxed from potentials' proposals. The resistance leaves out the perfect crystals' ballistic one. We found no usable measurement of what a known amount of an impurity adds to a boundary's resistance. On elemental metals' clean boundaries this method missed its lab check, as in earlier studies, since real polycrystals resisted up to several times as much. The guests are an ordered array, relaxed from the lowest site that a dilute search found."}, {"for": ["Ru at the Σ13 (320)[001] symmetric tilt boundary of Cu (fcc), 4.34 per nm²", "Ru at the Σ13 (510)[001] symmetric tilt boundary of Cu (fcc), 3.07 per nm²", "Ru at the Σ17 (410)[001] symmetric tilt boundary of Cu (fcc), 3.79 per nm²", "Ru at the Σ5 (001) twist boundary of Cu (fcc), 3.13 per nm²", "Ru at the Σ5 (210)[001] symmetric tilt boundary of Cu (fcc), 3.5 per nm²", "Ru at the Σ5 (310)[001] symmetric tilt boundary of Cu (fcc), 2.47 per nm²", "Ru at the Σ7 (321)[-111] symmetric tilt boundary of Cu (fcc), 4.18 per nm²", "Ru in place of Al at the Σ5 (210)[001] symmetric tilt boundary of RuAl (CsCl type), 2.51 per nm²"], "about": "The resistance leaves out the perfect crystals' ballistic one. We found no usable measurement of what a known amount of an impurity adds to a boundary's resistance. On elemental metals' clean boundaries this method missed its lab check, as in earlier studies, since real polycrystals resisted up to several times as much. The guests are an ordered array, relaxed from the lowest site that a dilute search found."}, {"for": ["Ru at the Σ11 (113)[1-10] symmetric tilt boundary of Ir (fcc), 2.72 per nm²", "Ru at the Σ3 (111)[1-10] symmetric tilt boundary of Ir (fcc), 3.12 per nm²", "Ru at the Σ3 (111)[1-10] symmetric tilt boundary of W (bcc), 2.87 per nm²", "Ru at the Σ3 (112)[1-10] symmetric tilt boundary of Ir (fcc), 2.76 per nm²", "Ru at the Σ3 (112)[1-10] symmetric tilt boundary of W (bcc), 2.71 per nm²", "Ru at the Σ5 (001) twist boundary of Ir (fcc), 2.71 per nm²", "Ru at the Σ5 (210)[001] symmetric tilt boundary of Ir (fcc), 3.03 per nm²", "Ru at the Σ5 (210)[001] symmetric tilt boundary of W (bcc), 1.11 per nm²", "Ru at the Σ5 (310)[001] symmetric tilt boundary of Ir (fcc), 4.28 per nm²", "Ru at the Σ5 (310)[001] symmetric tilt boundary of W (bcc), 3.15 per nm²", "Ru at the Σ7 (321)[-111] symmetric tilt boundary of Ir (fcc), 3.62 per nm²", "Ru at the Σ9 (114)[1-10] symmetric tilt boundary of Ir (fcc), 3.19 per nm²", "Ru at the Σ9 (114)[1-10] symmetric tilt boundary of W (bcc), 2.35 per nm²", "Ru at the Σ9 (221)[1-10] symmetric tilt boundary of Ir (fcc), 2.25 per nm²"], "about": "Landauer transmission from plane-wave DFT, in r²SCAN, PBEsol, LAK (the meta-GGA of Lebeda, Aschebrock and Kümmel) and PBEsol+SOC (with spin–orbit coupling), across one flat, ordered boundary that r²SCAN relaxed from potentials' proposals. The resistance leaves out the perfect crystals' ballistic one. We found no usable measurement of what a known amount of an impurity adds to a boundary's resistance. On elemental metals' clean boundaries this method missed its lab check, as in earlier studies, since real polycrystals resisted up to several times as much. The guests are an ordered array, relaxed from the lowest site that a dilute search found."}], "members": [{"member": "Ru at the Σ11 (113)[1-10] symmetric tilt boundary of Cu (fcc), 3.14 per nm²", "note": "The clean boundary has 0.065 fΩ m² in r²SCAN. In r²SCAN the guest hardly binds to this boundary, if at all, so it wouldn't gather there. Its site lies 0.0 Å from the plane. In r²SCAN and PBEsol and LAK this cell or the clean one lacks the second, refined self-consistent run, so their difference is less sure.", "r²SCAN": 798.0, "PBEsol": 807.0, "LAK": 751.0}, {"member": "Ru at the Σ11 (332)[1-10] symmetric tilt boundary of Cu (fcc), 3.34 per nm²", "note": "The clean boundary has 0.183 fΩ m² in r²SCAN. In r²SCAN and PBEsol and LAK this cell or the clean one lacks the second, refined self-consistent run, so their difference is less sure.", "r²SCAN": 119.0, "PBEsol": 119.0, "LAK": 115.0}, {"member": "Ru at the Σ13 (320)[001] symmetric tilt boundary of Cu (fcc), 4.34 per nm²", "r²SCAN": 377.0, "PBEsol": 404.0, "LDA": 411.0}, {"member": "Ru at the Σ13 (431)[-111] symmetric tilt boundary of Cu (fcc), 3.07 per nm²", "note": "The clean boundary has 0.141 fΩ m² in r²SCAN. In r²SCAN and PBEsol and LAK this cell or the clean one lacks the second, refined self-consistent run, so their difference is less sure.", "r²SCAN": 372.0, "PBEsol": 373.0, "LAK": 354.0}, {"member": "Ru at the Σ13 (510)[001] symmetric tilt boundary of Cu (fcc), 3.07 per nm²", "r²SCAN": 202.0, "PBEsol": 292.0, "LDA": 301.0}, {"member": "Ru at the Σ17 (410)[001] symmetric tilt boundary of Cu (fcc), 3.79 per nm²", "r²SCAN": 243.0, "PBEsol": 317.0, "LDA": 326.0}, {"member": "Ru at the Σ19 (331)[1-10] symmetric tilt boundary of Cu (fcc), 3.59 per nm²", "note": "The clean boundary has 0.255 fΩ m² in r²SCAN. In r²SCAN and PBEsol and LAK this cell or the clean one lacks the second, refined self-consistent run, so their difference is less sure.", "r²SCAN": 108.0, "PBEsol": 108.0, "LAK": 104.0}, {"member": "Ru at the Σ27 (115)[1-10] symmetric tilt boundary of Cu (fcc), 3.01 per nm²", "note": "The clean boundary has 0.121 fΩ m² in r²SCAN. The bicrystal in which it was searched was distorted even in its grains' middles, so thicker grains may have another form. In r²SCAN and PBEsol and LAK this cell or the clean one lacks the second, refined self-consistent run, so their difference is less sure.", "r²SCAN": 159.0, "PBEsol": 157.0, "LAK": 157.0}, {"member": "Ru at the Σ3 (111)[1-10] symmetric tilt boundary of Cu (fcc), 3.01 per nm²", "note": "The clean boundary has 0.0251 fΩ m² in r²SCAN. In r²SCAN the guest hardly binds to this boundary, if at all, so it wouldn't gather there. Its site lies 2.1 Å from the plane. In r²SCAN and PBEsol and LAK this cell or the clean one lacks the second, refined self-consistent run, so their difference is less sure.", "r²SCAN": 1710.0, "PBEsol": 1619.0, "LAK": 1656.0}, {"member": "Ru at the Σ3 (112)[1-10] symmetric tilt boundary of Cu (fcc), 3.19 per nm²", "note": "The clean boundary has 0.105 fΩ m² in r²SCAN. In r²SCAN and PBEsol and LAK this cell or the clean one lacks the second, refined self-consistent run, so their difference is less sure.", "r²SCAN": 453.0, "PBEsol": 451.0, "LAK": 437.0}, {"member": "Ru at the Σ5 (001) twist boundary of Cu (fcc), 3.13 per nm²", "r²SCAN": 227.0, "PBEsol": 284.0, "LDA": 285.0}, {"member": "Ru at the Σ5 (210)[001] symmetric tilt boundary of Cu (fcc), 3.5 per nm²", "r²SCAN": 240.0, "PBEsol": 285.0, "LDA": 291.0}, {"member": "Ru at the Σ5 (310)[001] symmetric tilt boundary of Cu (fcc), 2.47 per nm²", "r²SCAN": 157.0, "PBEsol": 195.0, "LDA": 201.0}, {"member": "Ru at the Σ7 (111) twist boundary of Cu (fcc), 2.58 per nm²", "note": "The clean boundary has 0.104 fΩ m² in r²SCAN. In r²SCAN the guest hardly binds to this boundary, if at all, so it wouldn't gather there. Its site lies 3.1 Å from the plane, inside a grain. From its start at the searched site the grains slid by 1.0 Å, and neighbours' distances changed by up to 0.8 Å. So the boundary has changed its form, and the added resistance includes that. In r²SCAN and PBEsol and LAK this cell or the clean one lacks the second, refined self-consistent run, so their difference is less sure.", "r²SCAN": 431.0, "PBEsol": 425.0, "LAK": 423.0}, {"member": "Ru at the Σ7 (321)[-111] symmetric tilt boundary of Cu (fcc), 4.18 per nm²", "r²SCAN": 374.0, "PBEsol": 382.0, "LDA": 393.0}, {"member": "Ru at the Σ9 (111)/(-1-15)[1-10] asymmetric tilt boundary of Cu (fcc), 3.01 per nm²", "note": "The clean boundary has 0.143 fΩ m² in r²SCAN. A lower candidate was set aside, since its grains had distorted to their middles or its relaxation hadn't ended. In r²SCAN and PBEsol and LAK this cell or the clean one lacks the second, refined self-consistent run, so their difference is less sure.", "r²SCAN": 138.0, "PBEsol": 135.0, "LAK": 133.0}, {"member": "Ru at the Σ9 (114)[1-10] symmetric tilt boundary of Cu (fcc), 3.69 per nm²", "note": "The clean boundary has 0.118 fΩ m² in r²SCAN. Few or none of the search's random starts led straight to this form, so a lower one may well exist. In r²SCAN and PBEsol and LAK this cell or the clean one lacks the second, refined self-consistent run, so their difference is less sure.", "r²SCAN": 229.0, "PBEsol": 227.0, "LAK": 222.0}, {"member": "Ru at the Σ9 (221)[1-10] symmetric tilt boundary of Cu (fcc), 2.61 per nm²", "note": "The clean boundary has 0.25 fΩ m² in r²SCAN. In r²SCAN the guest hardly binds to this boundary, if at all, so it wouldn't gather there. Its site lies 3.4 Å from the plane, inside a grain. In r²SCAN and PBEsol and LAK this cell or the clean one lacks the second, refined self-consistent run, so their difference is less sure.", "r²SCAN": 143.0, "PBEsol": 148.0, "LAK": 138.0}, {"member": "Ru at the Σ11 (113)[1-10] symmetric tilt boundary of Ir (fcc), 2.72 per nm²", "note": "The clean boundary has 0.284 fΩ m² in r²SCAN. In r²SCAN the guest hardly binds to this boundary, if at all, so it wouldn't gather there. Its site lies 3.5 Å from the plane, inside a grain. In r²SCAN and PBEsol and LAK and PBEsol+SOC this cell or the clean one lacks the second, refined self-consistent run, so their difference is less sure.", "r²SCAN": 5.0, "PBEsol": 6.0, "LAK": 5.0, "PBEsol+SOC": 6.0}, {"member": "Ru at the Σ11 (113)[1-10] symmetric tilt boundary of Mo (bcc), 3.04 per nm²", "note": "The clean boundary has 0.858 fΩ m² in r²SCAN. In r²SCAN and PBEsol and LAK this cell or the clean one lacks the second, refined self-consistent run, so their difference is less sure. In the transmission's longer slab r²SCAN leaves a force of 0.15 eV/Å on a relaxed atom.", "r²SCAN": 13.0, "PBEsol": 12.0, "LAK": 15.0}, {"member": "Ru at the Σ11 (113)[1-10] symmetric tilt boundary of Rh (fcc), 2.78 per nm²", "note": "The clean boundary has 0.194 fΩ m² in r²SCAN. In r²SCAN the guest hardly binds to this boundary, if at all, so it wouldn't gather there. Its site lies 2.3 Å from the plane. In r²SCAN and PBEsol and LAK this cell or the clean one lacks the second, refined self-consistent run, so their difference is less sure.", "r²SCAN": 15.0, "PBEsol": 14.0, "LAK": 16.0}, {"member": "Ru at the Σ11 (332)[1-10] symmetric tilt boundary of Mo (bcc), 4.3 per nm²", "note": "The clean boundary has 0.914 fΩ m² in r²SCAN. The methods differ by more than twofold on what the guest adds, so its size is unsettled. In r²SCAN and PBEsol and LAK this cell or the clean one lacks the second, refined self-consistent run, so their difference is less sure. In the transmission's longer slab r²SCAN leaves a force of 0.12 eV/Å on a relaxed atom.", "r²SCAN": -7.0, "PBEsol": -10.0, "LAK": -4.0}, {"member": "Ru at the Σ13 (431)[-111] symmetric tilt boundary of Mo (bcc), 3.95 per nm²", "note": "The clean boundary has 0.811 fΩ m² in r²SCAN. In r²SCAN and PBEsol and LAK this cell or the clean one lacks the second, refined self-consistent run, so their difference is less sure. In the transmission's longer slab r²SCAN leaves a force of 0.12 eV/Å on a relaxed atom.", "r²SCAN": 3.0, "PBEsol": 5.0, "LAK": 2.0}, {"member": "Ru at the Σ13 (510)[001] symmetric tilt boundary of Mo (bcc), 3.95 per nm²", "note": "The clean boundary has 0.588 fΩ m² in r²SCAN. In r²SCAN and PBEsol and LAK this cell or the clean one lacks the second, refined self-consistent run, so their difference is less sure.", "r²SCAN": 16.0, "PBEsol": 16.0, "LAK": 13.0}, {"member": "Ru at the Σ17 (530)[001] symmetric tilt boundary of Mo (bcc), 3.46 per nm²", "note": "The clean boundary has 0.861 fΩ m² in r²SCAN. From its start at the searched site the grains slid by 0.3 Å, and neighbours' distances changed by up to 1.0 Å. So the boundary has changed its form, and the added resistance includes that. In r²SCAN and PBEsol and LAK this cell or the clean one lacks the second, refined self-consistent run, so their difference is less sure.", "r²SCAN": -8.0, "PBEsol": -7.0, "LAK": -9.0}, {"member": "Ru at the Σ19 (116)[1-10] symmetric tilt boundary of Mo (bcc), 1.63 per nm²", "note": "The clean boundary has 0.851 fΩ m² in r²SCAN. In r²SCAN and PBEsol and LAK this cell or the clean one lacks the second, refined self-consistent run, so their difference is less sure.", "r²SCAN": 10.0, "PBEsol": 10.0, "LAK": 9.0}, {"member": "Ru at the Σ3 (110) twist boundary of Mo (bcc), 2.37 per nm²", "note": "The clean boundary has 0.76 fΩ m² in r²SCAN. In r²SCAN and PBEsol and LAK this cell or the clean one lacks the second, refined self-consistent run, so their difference is less sure.", "r²SCAN": 1.0, "PBEsol": 1.0, "LAK": 1.0}, {"member": "Ru at the Σ3 (111)[1-10] symmetric tilt boundary of Ir (fcc), 3.12 per nm²", "note": "The clean boundary has 0.0979 fΩ m² in r²SCAN. In r²SCAN the guest hardly binds to this boundary, if at all, so it wouldn't gather there. Its site lies 0.0 Å from the plane. In r²SCAN and PBEsol and LAK and PBEsol+SOC this cell or the clean one lacks the second, refined self-consistent run, so their difference is less sure.", "r²SCAN": 20.0, "PBEsol": 20.0, "LAK": 20.0, "PBEsol+SOC": 16.0}, {"member": "Ru at the Σ3 (111)[1-10] symmetric tilt boundary of Mo (bcc), 2.91 per nm²", "note": "The clean boundary has 0.787 fΩ m² in r²SCAN. In r²SCAN and PBEsol and LAK this cell or the clean one lacks the second, refined self-consistent run, so their difference is less sure.", "r²SCAN": 19.0, "PBEsol": 17.0, "LAK": 22.0}, {"member": "Ru at the Σ3 (111)[1-10] symmetric tilt boundary of Rh (fcc), 3.2 per nm²", "note": "The clean boundary has 0.0737 fΩ m² in r²SCAN. In r²SCAN the guest hardly binds to this boundary, if at all, so it wouldn't gather there. Its site lies 0.0 Å from the plane. In r²SCAN and PBEsol and LAK this cell or the clean one lacks the second, refined self-consistent run, so their difference is less sure.", "r²SCAN": 41.0, "PBEsol": 38.0, "LAK": 45.0}, {"member": "Ru at the Σ3 (111)[1-10] symmetric tilt boundary of W (bcc), 2.87 per nm²", "note": "The clean boundary has 1.47 fΩ m² in r²SCAN. The methods differ by more than twofold on what the guest adds, so its size is unsettled. In r²SCAN and PBEsol and LAK and PBEsol+SOC this cell or the clean one lacks the second, refined self-consistent run, so their difference is less sure.", "r²SCAN": 5.0, "PBEsol": 1.0, "LAK": 8.0, "PBEsol+SOC": 6.0}, {"member": "Ru at the Σ3 (112)[1-10] symmetric tilt boundary of Ir (fcc), 2.76 per nm²", "note": "The clean boundary has 0.575 fΩ m² in r²SCAN. In r²SCAN the guest hardly binds to this boundary, if at all, so it wouldn't gather there. Its site lies 2.8 Å from the plane, inside a grain. In r²SCAN and PBEsol and LAK and PBEsol+SOC this cell or the clean one lacks the second, refined self-consistent run, so their difference is less sure.", "r²SCAN": 4.0, "PBEsol": 4.0, "LAK": 4.0, "PBEsol+SOC": 4.0}, {"member": "Ru at the Σ3 (112)[1-10] symmetric tilt boundary of Mo (bcc), 2.74 per nm²", "note": "The clean boundary has 0.66 fΩ m² in r²SCAN. In r²SCAN and PBEsol and LAK this cell or the clean one lacks the second, refined self-consistent run, so their difference is less sure. In the transmission's longer slab r²SCAN leaves a force of 0.11 eV/Å on a relaxed atom.", "r²SCAN": 3.0, "PBEsol": 2.0, "LAK": 3.0}, {"member": "Ru at the Σ3 (112)[1-10] symmetric tilt boundary of Rh (fcc), 2.83 per nm²", "note": "The clean boundary has 0.368 fΩ m² in r²SCAN. In r²SCAN the guest hardly binds to this boundary, if at all, so it wouldn't gather there. Its site lies 2.8 Å from the plane, inside a grain. In r²SCAN and PBEsol and LAK this cell or the clean one lacks the second, refined self-consistent run, so their difference is less sure.", "r²SCAN": 8.0, "PBEsol": 7.0, "LAK": 10.0}, {"member": "Ru at the Σ3 (112)[1-10] symmetric tilt boundary of W (bcc), 2.71 per nm²", "note": "The clean boundary has 0.995 fΩ m² in r²SCAN. The methods differ by more than twofold on what the guest adds, so its size is unsettled. In r²SCAN and PBEsol and LAK and PBEsol+SOC this cell or the clean one lacks the second, refined self-consistent run, so their difference is less sure. In the transmission's longer slab r²SCAN leaves a force of 0.11 eV/Å on a relaxed atom.", "r²SCAN": 8.0, "PBEsol": 5.0, "LAK": 16.0, "PBEsol+SOC": 4.0}, {"member": "Ru at the Σ5 (001) twist boundary of Ir (fcc), 2.71 per nm²", "note": "The clean boundary has 0.604 fΩ m² in r²SCAN. In r²SCAN and PBEsol and LAK and PBEsol+SOC this cell or the clean one lacks the second, refined self-consistent run, so their difference is less sure.", "r²SCAN": 5.0, "PBEsol": 5.0, "LAK": 4.0, "PBEsol+SOC": 4.0}, {"member": "Ru at the Σ5 (001) twist boundary of Mo (bcc), 2.01 per nm²", "note": "The clean boundary has 1.12 fΩ m² in r²SCAN. In r²SCAN and PBEsol and LAK this cell or the clean one lacks the second, refined self-consistent run, so their difference is less sure. In the transmission's longer slab r²SCAN leaves a force of 0.11 eV/Å on a relaxed atom.", "r²SCAN": 7.0, "PBEsol": 7.0, "LAK": 8.0}, {"member": "Ru at the Σ5 (001) twist boundary of Rh (fcc), 2.77 per nm²", "note": "The clean boundary has 0.398 fΩ m² in r²SCAN. In r²SCAN and PBEsol and LAK this cell or the clean one lacks the second, refined self-consistent run, so their difference is less sure.", "r²SCAN": 8.0, "PBEsol": 8.0, "LAK": 7.0}, {"member": "Ru at the Σ5 (210)[001] symmetric tilt boundary of Ir (fcc), 3.03 per nm²", "note": "The clean boundary has 0.456 fΩ m² in r²SCAN. In r²SCAN the guest hardly binds to this boundary, if at all, so it wouldn't gather there. Its site lies 2.7 Å from the plane, inside a grain. In r²SCAN and PBEsol and LAK and PBEsol+SOC this cell or the clean one lacks the second, refined self-consistent run, so their difference is less sure.", "r²SCAN": 15.0, "PBEsol": 14.0, "LAK": 14.0, "PBEsol+SOC": 13.0}, {"member": "Ru at the Σ5 (210)[001] symmetric tilt boundary of Mo (bcc), 1.13 per nm²", "note": "The clean boundary has 0.946 fΩ m² in r²SCAN. In r²SCAN and PBEsol and LAK this cell or the clean one lacks the second, refined self-consistent run, so their difference is less sure.", "r²SCAN": -1.0, "PBEsol": -1.0, "LAK": -1.0}, {"member": "Ru at the Σ5 (210)[001] symmetric tilt boundary of Rh (fcc), 3.1 per nm²", "note": "The clean boundary has 0.309 fΩ m² in r²SCAN. In r²SCAN and PBEsol and LAK this cell or the clean one lacks the second, refined self-consistent run, so their difference is less sure. In the transmission's longer slab r²SCAN leaves a force of 0.11 eV/Å on a relaxed atom.", "r²SCAN": 22.0, "PBEsol": 21.0, "LAK": 23.0}, {"member": "Ru at the Σ5 (210)[001] symmetric tilt boundary of W (bcc), 1.11 per nm²", "note": "The clean boundary has 1.42 fΩ m² in r²SCAN. In r²SCAN and PBEsol and LAK and PBEsol+SOC this cell or the clean one lacks the second, refined self-consistent run, so their difference is less sure. In the transmission's longer slab r²SCAN leaves a force of 0.14 eV/Å on a relaxed atom.", "r²SCAN": -3.0, "PBEsol": -2.0, "LAK": 1.0, "PBEsol+SOC": -2.0}, {"member": "Ru at the Σ5 (310)[001] symmetric tilt boundary of Ir (fcc), 4.28 per nm²", "note": "The clean boundary has 0.789 fΩ m² in r²SCAN. In r²SCAN and PBEsol and LAK and PBEsol+SOC this cell or the clean one lacks the second, refined self-consistent run, so their difference is less sure. In the transmission's longer slab r²SCAN leaves a force of 0.10 eV/Å on a relaxed atom.", "r²SCAN": 6.0, "PBEsol": 6.0, "LAK": 6.0, "PBEsol+SOC": 5.0}, {"member": "Ru at the Σ5 (310)[001] symmetric tilt boundary of Mo (bcc), 3.19 per nm²", "note": "The clean boundary has 0.668 fΩ m² in r²SCAN. In r²SCAN and PBEsol and LAK this cell or the clean one lacks the second, refined self-consistent run, so their difference is less sure.", "r²SCAN": 14.0, "PBEsol": 14.0, "LAK": 12.0}, {"member": "Ru at the Σ5 (310)[001] symmetric tilt boundary of Rh (fcc), 4.38 per nm²", "note": "The clean boundary has 0.525 fΩ m² in r²SCAN. In r²SCAN and PBEsol and LAK this cell or the clean one lacks the second, refined self-consistent run, so their difference is less sure. In the transmission's longer slab r²SCAN leaves a force of 0.12 eV/Å on a relaxed atom.", "r²SCAN": 9.0, "PBEsol": 9.0, "LAK": 9.0}, {"member": "Ru at the Σ5 (310)[001] symmetric tilt boundary of W (bcc), 3.15 per nm²", "note": "The clean boundary has 1.13 fΩ m² in r²SCAN. In r²SCAN and PBEsol and LAK and PBEsol+SOC this cell or the clean one lacks the second, refined self-consistent run, so their difference is less sure.", "r²SCAN": 3.0, "PBEsol": 3.0, "LAK": 7.0, "PBEsol+SOC": 2.0}, {"member": "Ru at the Σ7 (321)[-111] symmetric tilt boundary of Ir (fcc), 3.62 per nm²", "note": "The clean boundary has 0.755 fΩ m² in r²SCAN. In r²SCAN the guest hardly binds to this boundary, if at all, so it wouldn't gather there. Its site lies 3.0 Å from the plane, inside a grain. In r²SCAN and PBEsol and LAK and PBEsol+SOC this cell or the clean one lacks the second, refined self-consistent run, so their difference is less sure.", "r²SCAN": 8.0, "PBEsol": 9.0, "LAK": 8.0, "PBEsol+SOC": 8.0}, {"member": "Ru at the Σ7 (321)[-111] symmetric tilt boundary of Mo (bcc), 2.69 per nm²", "note": "The clean boundary has 0.767 fΩ m² in r²SCAN. From its start at the searched site the grains slid by 0.5 Å, and neighbours' distances changed by up to 0.7 Å. So the boundary has changed its form, and the added resistance includes that. In r²SCAN and PBEsol and LAK this cell or the clean one lacks the second, refined self-consistent run, so their difference is less sure. In the transmission's longer slab r²SCAN leaves a force of 0.11 eV/Å on a relaxed atom.", "r²SCAN": 8.0, "PBEsol": 8.0, "LAK": 8.0}, {"member": "Ru at the Σ7 (321)[-111] symmetric tilt boundary of Rh (fcc), 3.7 per nm²", "note": "The clean boundary has 0.503 fΩ m² in r²SCAN. In r²SCAN and PBEsol and LAK this cell or the clean one lacks the second, refined self-consistent run, so their difference is less sure.", "r²SCAN": 7.0, "PBEsol": 7.0, "LAK": 8.0}, {"member": "Ru at the Σ9 (114)[1-10] symmetric tilt boundary of Ir (fcc), 3.19 per nm²", "note": "The clean boundary has 0.55 fΩ m² in r²SCAN. Few or none of the search's random starts led straight to this form, so a lower one may well exist. In r²SCAN the guest hardly binds to this boundary, if at all, so it wouldn't gather there. Its site lies 3.1 Å from the plane, inside a grain. In r²SCAN and PBEsol and LAK and PBEsol+SOC this cell or the clean one lacks the second, refined self-consistent run, so their difference is less sure.", "r²SCAN": 2.0, "PBEsol": 2.0, "LAK": 2.0, "PBEsol+SOC": 2.0}, {"member": "Ru at the Σ9 (114)[1-10] symmetric tilt boundary of Mo (bcc), 2.37 per nm²", "note": "The clean boundary has 0.891 fΩ m² in r²SCAN. In r²SCAN and PBEsol and LAK this cell or the clean one lacks the second, refined self-consistent run, so their difference is less sure.", "r²SCAN": 2.0, "PBEsol": 3.0, "LAK": 1.0}, {"member": "Ru at the Σ9 (114)[1-10] symmetric tilt boundary of Rh (fcc), 3.26 per nm²", "note": "The clean boundary has 0.41 fΩ m² in r²SCAN. In r²SCAN and PBEsol and LAK this cell or the clean one lacks the second, refined self-consistent run, so their difference is less sure.", "r²SCAN": 8.0, "PBEsol": 8.0, "LAK": 8.0}, {"member": "Ru at the Σ9 (114)[1-10] symmetric tilt boundary of W (bcc), 2.35 per nm²", "note": "The clean boundary has 1.32 fΩ m² in r²SCAN. In r²SCAN and PBEsol and LAK and PBEsol+SOC this cell or the clean one lacks the second, refined self-consistent run, so their difference is less sure. In the transmission's longer slab r²SCAN leaves a force of 0.11 eV/Å on a relaxed atom.", "r²SCAN": 9.0, "PBEsol": 10.0, "LAK": 5.0, "PBEsol+SOC": 4.0}, {"member": "Ru at the Σ9 (221)[1-10] symmetric tilt boundary of Ir (fcc), 2.25 per nm²", "note": "The clean boundary has 0.634 fΩ m² in r²SCAN. In r²SCAN and PBEsol and LAK and PBEsol+SOC this cell or the clean one lacks the second, refined self-consistent run, so their difference is less sure.", "r²SCAN": 3.0, "PBEsol": 3.0, "LAK": 3.0, "PBEsol+SOC": 3.0}, {"member": "Ru at the Σ9 (221)[1-10] symmetric tilt boundary of Mo (bcc), 3.36 per nm²", "note": "The clean boundary has 0.894 fΩ m² in r²SCAN. In r²SCAN and PBEsol and LAK this cell or the clean one lacks the second, refined self-consistent run, so their difference is less sure.", "r²SCAN": 2.0, "PBEsol": 1.0, "LAK": 5.0}, {"member": "Ru at the Σ9 (221)[1-10] symmetric tilt boundary of Rh (fcc), 2.31 per nm²", "note": "The clean boundary has 0.404 fΩ m² in r²SCAN. In r²SCAN and PBEsol and LAK this cell or the clean one lacks the second, refined self-consistent run, so their difference is less sure.", "r²SCAN": 9.0, "PBEsol": 9.0, "LAK": 9.0}, {"member": "Ru in place of Al at the (101)[010] symmetric tilt boundary of CuAl2 (θ phase), 4.34 per nm²", "note": "The clean boundary has 0.669 fΩ m² in r²SCAN. In r²SCAN and PBEsol and LAK this cell or the clean one lacks the second, refined self-consistent run, so their difference is less sure.", "r²SCAN": 101.0, "PBEsol": 98.0, "LAK": 102.0}, {"member": "Ru in place of Al at the (112)[1-10] symmetric tilt boundary of CuAl2 (θ phase), 1.21 per nm²", "note": "The clean boundary has 0.588 fΩ m² in r²SCAN. Its disturbed atoms lie in separate layers, or spread over more than 9 Å, so it may include a fault beside the named boundary, and its values are those of the whole. Few or none of the search's random starts led straight to this form, so a lower one may well exist. The dilute search set a lower form aside, since the host changed in it or the guest left. In r²SCAN and PBEsol and LAK this cell or the clean one lacks the second, refined self-consistent run, so their difference is less sure. In the transmission's longer slab r²SCAN leaves a force of 0.11 eV/Å on a relaxed atom.", "r²SCAN": 34.0, "PBEsol": 35.0, "LAK": 34.0}, {"member": "Ru in place of Al at the (211) twin boundary of CuAl2 (θ phase), 2.71 per nm²", "note": "The clean boundary has 0.914 fΩ m² in r²SCAN. Its disturbed atoms lie in separate layers, or spread over more than 9 Å, so it may include a fault beside the named boundary, and its values are those of the whole. In r²SCAN and PBEsol and LAK this cell or the clean one lacks the second, refined self-consistent run, so their difference is less sure.", "r²SCAN": 51.0, "PBEsol": 54.0, "LAK": 48.0}, {"member": "Ru in place of Al at the Σ11 (113)[1-10] symmetric tilt boundary of Al3Sc (L12), 1.81 per nm²", "note": "The clean boundary has 1.74 fΩ m² in r²SCAN. In r²SCAN the guest hardly binds to this boundary, if at all, so it wouldn't gather there. Its site lies 0.0 Å from the plane. The methods differ by more than twofold on what the guest adds, so its size is unsettled. In r²SCAN and PBEsol and LAK this cell or the clean one lacks the second, refined self-consistent run, so their difference is less sure.", "r²SCAN": 2.0, "PBEsol": 6.0, "LAK": 0.0}, {"member": "Ru in place of Al at the Σ3 (111)[1-10] symmetric tilt boundary of NiAl (CsCl type), 3.52 per nm²", "note": "The clean boundary has 0.7 fΩ m² in r²SCAN. In r²SCAN and PBEsol and LAK this cell or the clean one lacks the second, refined self-consistent run, so their difference is less sure.", "r²SCAN": 28.0, "PBEsol": 31.0, "LAK": 25.0}, {"member": "Ru in place of Al at the Σ3 (111)[1-10] symmetric tilt boundary of RuAl (CsCl type), 3.24 per nm²", "note": "The clean boundary has 1.5 fΩ m² in r²SCAN. In r²SCAN and PBEsol and LAK this cell or the clean one lacks the second, refined self-consistent run, so their difference is less sure.", "r²SCAN": -18.0, "PBEsol": -19.0, "LAK": -18.0}, {"member": "Ru in place of Al at the Σ3 (112)[1-10] symmetric tilt boundary of Al3Sc (L12), 1.22 per nm²", "note": "The clean boundary has 1.78 fΩ m² in r²SCAN. In r²SCAN and PBEsol and LAK this cell or the clean one lacks the second, refined self-consistent run, so their difference is less sure. In the transmission's longer slab r²SCAN leaves a force of 0.10 eV/Å on a relaxed atom.", "r²SCAN": 24.0, "PBEsol": 26.0, "LAK": 26.0}, {"member": "Ru in place of Al at the Σ3 (112)[1-10] symmetric tilt boundary of NiAl (CsCl type), 2.49 per nm²", "note": "The clean boundary has 0.291 fΩ m² in r²SCAN. The dilute search set a lower form aside, since the host changed in it or the guest left. From its start at the searched site the grains slid by 0.7 Å, and neighbours' distances changed by up to 0.4 Å. So the boundary has changed its form, and the added resistance includes that. In r²SCAN and PBEsol and LAK this cell or the clean one lacks the second, refined self-consistent run, so their difference is less sure.", "r²SCAN": 84.0, "PBEsol": 89.0, "LAK": 77.0}, {"member": "Ru in place of Al at the Σ3 (112)[1-10] symmetric tilt boundary of RuAl (CsCl type), 2.29 per nm²", "note": "The clean boundary has 0.655 fΩ m² in r²SCAN. In r²SCAN and PBEsol and LAK this cell or the clean one lacks the second, refined self-consistent run, so their difference is less sure.", "r²SCAN": 73.0, "PBEsol": 73.0, "LAK": 72.0}, {"member": "Ru in place of Al at the Σ5 (210)[001] symmetric tilt boundary of Al3Sc (L12), 2.68 per nm²", "note": "The clean boundary has 1.54 fΩ m² in r²SCAN. In r²SCAN and PBEsol and LAK this cell or the clean one lacks the second, refined self-consistent run, so their difference is less sure.", "r²SCAN": 67.0, "PBEsol": 67.0, "LAK": 69.0}, {"member": "Ru in place of Al at the Σ5 (210)[001] symmetric tilt boundary of NiAl (CsCl type), 2.73 per nm²", "note": "The clean boundary has 0.817 fΩ m² in r²SCAN. In r²SCAN and PBEsol and LAK this cell or the clean one lacks the second, refined self-consistent run, so their difference is less sure.", "r²SCAN": 20.0, "PBEsol": 21.0, "LAK": 21.0}, {"member": "Ru in place of Al at the Σ5 (210)[001] symmetric tilt boundary of RuAl (CsCl type), 2.51 per nm²", "r²SCAN": 16.0, "PBEsol": 9.0, "LDA": 9.0}, {"member": "Ru in place of Al at the Σ5 (310)[001] symmetric tilt boundary of Al3Sc (L12), 1.89 per nm²", "note": "The clean boundary has 1.79 fΩ m² in r²SCAN. In r²SCAN and PBEsol and LAK this cell or the clean one lacks the second, refined self-consistent run, so their difference is less sure.", "r²SCAN": -6.0, "PBEsol": -6.0, "LAK": -6.0}, {"member": "Ru in place of Al at the Σ5 (310)[001] symmetric tilt boundary of CuAl2 (θ phase), 2.2 per nm²", "note": "The clean boundary has 0.502 fΩ m² in r²SCAN. Its disturbed atoms lie in separate layers, or spread over more than 9 Å, so it may include a fault beside the named boundary, and its values are those of the whole. In r²SCAN and PBEsol and LAK this cell or the clean one lacks the second, refined self-consistent run, so their difference is less sure.", "r²SCAN": 70.0, "PBEsol": 81.0, "LAK": 68.0}, {"member": "Ru in place of Al at the Σ5 (310)[001] symmetric tilt boundary of NiAl (CsCl type), 3.86 per nm²", "note": "The clean boundary has 0.575 fΩ m² in r²SCAN. From its start at the searched site the grains slid by 0.7 Å, and neighbours' distances changed by up to 0.7 Å. So the boundary has changed its form, and the added resistance includes that. In r²SCAN and PBEsol and LAK this cell or the clean one lacks the second, refined self-consistent run, so their difference is less sure.", "r²SCAN": 51.0, "PBEsol": 54.0, "LAK": 49.0}, {"member": "Ru in place of Al at the Σ5 (310)[001] symmetric tilt boundary of RuAl (CsCl type), 3.55 per nm²", "note": "The clean boundary has 2.39 fΩ m² in r²SCAN. In r²SCAN and PBEsol and LAK this cell or the clean one lacks the second, refined self-consistent run, so their difference is less sure. In the transmission's longer slab r²SCAN leaves a force of 0.11 eV/Å on a relaxed atom.", "r²SCAN": 6.0, "PBEsol": 6.0, "LAK": 6.0}, {"member": "Ru in place of Al at the Σ7 (321)[-111] symmetric tilt boundary of NiAl (CsCl type), 3.26 per nm²", "note": "The clean boundary has 0.739 fΩ m² in r²SCAN. In r²SCAN and PBEsol and LAK this cell or the clean one lacks the second, refined self-consistent run, so their difference is less sure.", "r²SCAN": 45.0, "PBEsol": 43.0, "LAK": 45.0}, {"member": "Ru in place of Al at the Σ7 (321)[-111] symmetric tilt boundary of RuAl (CsCl type), 3.0 per nm²", "note": "The clean boundary has 1.12 fΩ m² in r²SCAN. In r²SCAN and PBEsol and LAK this cell or the clean one lacks the second, refined self-consistent run, so their difference is less sure.", "r²SCAN": 20.0, "PBEsol": 20.0, "LAK": 21.0}, {"member": "Ru in place of Al at the Σ9 (221)[1-10] symmetric tilt boundary of NiAl (CsCl type), 4.06 per nm²", "note": "The clean boundary has 1.11 fΩ m² in r²SCAN. Few or none of the search's random starts led straight to this form, so a lower one may well exist. In r²SCAN and PBEsol and LAK this cell or the clean one lacks the second, refined self-consistent run, so their difference is less sure.", "r²SCAN": 34.0, "PBEsol": 35.0, "LAK": 32.0}, {"member": "Ru in place of Al at the Σ9 (221)[1-10] symmetric tilt boundary of RuAl (CsCl type), 3.75 per nm²", "note": "The clean boundary has 0.85 fΩ m² in r²SCAN. In r²SCAN and PBEsol and LAK this cell or the clean one lacks the second, refined self-consistent run, so their difference is less sure.", "r²SCAN": 73.0, "PBEsol": 72.0, "LAK": 72.0}, {"member": "Ru in place of Co at the Σ11 (113)[1-10] symmetric tilt boundary of CoSi2 (fluorite), 2.13 per nm²", "note": "The clean boundary has 1.99 fΩ m² in r²SCAN. In r²SCAN and PBEsol and LAK this cell or the clean one lacks the second, refined self-consistent run, so their difference is less sure.", "r²SCAN": -18.0, "PBEsol": -16.0, "LAK": -19.0}, {"member": "Ru in place of Co at the Σ3 (112)[1-10] symmetric tilt boundary of CoSi2 (fluorite), 2.89 per nm²", "note": "The clean boundary has 1.71 fΩ m² in r²SCAN. In r²SCAN and PBEsol and LAK this cell or the clean one lacks the second, refined self-consistent run, so their difference is less sure.", "r²SCAN": 9.0, "PBEsol": 8.0, "LAK": 11.0}, {"member": "Ru in place of Co at the Σ5 (310)[001] symmetric tilt boundary of CoSi2 (fluorite), 1.12 per nm²", "note": "The clean boundary has 2.35 fΩ m² in r²SCAN. Few or none of the search's random starts led straight to this form, so a lower one may well exist. In r²SCAN and PBEsol and LAK this cell or the clean one lacks the second, refined self-consistent run, so their difference is less sure.", "r²SCAN": 0.0, "PBEsol": 1.0, "LAK": -2.0}, {"member": "Ru in place of Co at the Σ9 (221)[1-10] symmetric tilt boundary of CoSi2 (fluorite), 2.36 per nm²", "note": "The clean boundary has 1.98 fΩ m² in r²SCAN. In r²SCAN and PBEsol and LAK this cell or the clean one lacks the second, refined self-consistent run, so their difference is less sure.", "r²SCAN": -10.0, "PBEsol": -10.0, "LAK": -11.0}, {"member": "Ru in place of Cu at the (101)[010] symmetric tilt boundary of CuAl2 (θ phase), 4.34 per nm²", "note": "The clean boundary has 0.669 fΩ m² in r²SCAN. In r²SCAN and PBEsol and LAK this cell or the clean one lacks the second, refined self-consistent run, so their difference is less sure.", "r²SCAN": 119.0, "PBEsol": 110.0, "LAK": 122.0}, {"member": "Ru in place of Cu at the (112)[1-10] symmetric tilt boundary of CuAl2 (θ phase), 1.21 per nm²", "note": "The clean boundary has 0.588 fΩ m² in r²SCAN. Its disturbed atoms lie in separate layers, or spread over more than 9 Å, so it may include a fault beside the named boundary, and its values are those of the whole. Few or none of the search's random starts led straight to this form, so a lower one may well exist. In r²SCAN and PBEsol and LAK this cell or the clean one lacks the second, refined self-consistent run, so their difference is less sure. In the transmission's longer slab r²SCAN leaves a force of 0.11 eV/Å on a relaxed atom.", "r²SCAN": 23.0, "PBEsol": 25.0, "LAK": 23.0}, {"member": "Ru in place of Cu at the (211) twin boundary of CuAl2 (θ phase), 2.71 per nm²", "note": "The clean boundary has 0.914 fΩ m² in r²SCAN. Its disturbed atoms lie in separate layers, or spread over more than 9 Å, so it may include a fault beside the named boundary, and its values are those of the whole. In r²SCAN and PBEsol and LAK this cell or the clean one lacks the second, refined self-consistent run, so their difference is less sure.", "r²SCAN": 22.0, "PBEsol": 22.0, "LAK": 20.0}, {"member": "Ru in place of Cu at the Σ5 (310)[001] symmetric tilt boundary of CuAl2 (θ phase), 2.2 per nm²", "note": "The clean boundary has 0.502 fΩ m² in r²SCAN. Its disturbed atoms lie in separate layers, or spread over more than 9 Å, so it may include a fault beside the named boundary, and its values are those of the whole. In r²SCAN the guest hardly binds to this boundary, if at all, so it wouldn't gather there. Its site lies 2.0 Å from the plane. In r²SCAN and PBEsol and LAK this cell or the clean one lacks the second, refined self-consistent run, so their difference is less sure.", "r²SCAN": 44.0, "PBEsol": 50.0, "LAK": 42.0}, {"member": "Ru in place of Mo at the (112)[1-10] symmetric tilt boundary of MoSi2 (C11b), 2.44 per nm²", "note": "The clean boundary has 14.8 fΩ m² in r²SCAN. In r²SCAN and PBEsol and LAK this cell or the clean one lacks the second, refined self-consistent run, so their difference is less sure. That matters more in this crystal. In the transmission's longer slab r²SCAN leaves a force of 0.12 eV/Å on a relaxed atom. In r²SCAN, PBEsol and LAK: a crystal has few channels. ", "r²SCAN": 131.0, "PBEsol": 113.0, "LAK": 137.0}, {"member": "Ru in place of Ni at the (011) twin boundary of NiSi (MnP type), 3.01 per nm²", "note": "The clean boundary has 1.84 fΩ m² in r²SCAN. In r²SCAN and PBEsol and LAK this cell or the clean one lacks the second, refined self-consistent run, so their difference is less sure.", "r²SCAN": 24.0, "PBEsol": 24.0, "LAK": 23.0}, {"member": "Ru in place of Ni at the (101) twin boundary of NiSi (MnP type), 1.98 per nm²", "note": "The clean boundary has 1.67 fΩ m² in r²SCAN. Few or none of the search's random starts led straight to this form, so a lower one may well exist. In r²SCAN the guest hardly binds to this boundary, if at all, so it wouldn't gather there. Its site lies 1.7 Å from the plane. In r²SCAN and PBEsol and LAK this cell or the clean one lacks the second, refined self-consistent run, so their difference is less sure.", "r²SCAN": 55.0, "PBEsol": 52.0, "LAK": 58.0}, {"member": "Ru in place of Ni at the (110) twin boundary of NiSi (MnP type), 2.94 per nm²", "note": "The clean boundary has 1.17 fΩ m² in r²SCAN. In r²SCAN and PBEsol and LAK this cell or the clean one lacks the second, refined self-consistent run, so their difference is less sure.", "r²SCAN": 50.0, "PBEsol": 49.0, "LAK": 51.0}, {"member": "Ru in place of Ni at the (111) twin boundary of NiSi (MnP type), 2.63 per nm²", "note": "The clean boundary has 1.55 fΩ m² in r²SCAN. In r²SCAN and PBEsol and LAK this cell or the clean one lacks the second, refined self-consistent run, so their difference is less sure.", "r²SCAN": -1.0, "PBEsol": 2.0, "LAK": -3.0}, {"member": "Ru in place of Ni at the Σ3 (111)[1-10] symmetric tilt boundary of NiAl (CsCl type), 3.52 per nm²", "note": "The clean boundary has 0.7 fΩ m² in r²SCAN. In r²SCAN and PBEsol and LAK this cell or the clean one lacks the second, refined self-consistent run, so their difference is less sure.", "r²SCAN": 29.0, "PBEsol": 28.0, "LAK": 31.0}, {"member": "Ru in place of Ni at the Σ3 (112)[1-10] symmetric tilt boundary of NiAl (CsCl type), 2.49 per nm²", "note": "The clean boundary has 0.291 fΩ m² in r²SCAN. In r²SCAN and PBEsol and LAK this cell or the clean one lacks the second, refined self-consistent run, so their difference is less sure.", "r²SCAN": 62.0, "PBEsol": 63.0, "LAK": 61.0}, {"member": "Ru in place of Ni at the Σ5 (310)[001] symmetric tilt boundary of NiAl (CsCl type), 3.86 per nm²", "note": "The clean boundary has 0.575 fΩ m² in r²SCAN. In r²SCAN and PBEsol and LAK this cell or the clean one lacks the second, refined self-consistent run, so their difference is less sure.", "r²SCAN": 12.0, "PBEsol": 12.0, "LAK": 12.0}, {"member": "Ru in place of Ni at the Σ7 (321)[-111] symmetric tilt boundary of NiAl (CsCl type), 3.26 per nm²", "note": "The clean boundary has 0.739 fΩ m² in r²SCAN. In r²SCAN and PBEsol and LAK this cell or the clean one lacks the second, refined self-consistent run, so their difference is less sure.", "r²SCAN": 30.0, "PBEsol": 30.0, "LAK": 28.0}, {"member": "Ru in place of Ni at the Σ9 (221)[1-10] symmetric tilt boundary of NiAl (CsCl type), 4.06 per nm²", "note": "The clean boundary has 1.11 fΩ m² in r²SCAN. Few or none of the search's random starts led straight to this form, so a lower one may well exist. In r²SCAN the guest hardly binds to this boundary, if at all, so it wouldn't gather there. Its site lies 1.4 Å from the plane. In r²SCAN and PBEsol and LAK this cell or the clean one lacks the second, refined self-consistent run, so their difference is less sure.", "r²SCAN": 3.0, "PBEsol": 3.0, "LAK": 2.0}, {"member": "Ru in place of Sc at the Σ11 (113)[1-10] symmetric tilt boundary of Al3Sc (L12), 1.81 per nm²", "note": "The clean boundary has 1.74 fΩ m² in r²SCAN. In r²SCAN and PBEsol and LAK this cell or the clean one lacks the second, refined self-consistent run, so their difference is less sure.", "r²SCAN": 16.0, "PBEsol": 15.0, "LAK": 14.0}, {"member": "Ru in place of Sc at the Σ3 (112)[1-10] symmetric tilt boundary of Al3Sc (L12), 1.22 per nm²", "note": "The clean boundary has 1.78 fΩ m² in r²SCAN. In r²SCAN and PBEsol and LAK this cell or the clean one lacks the second, refined self-consistent run, so their difference is less sure. In the transmission's longer slab r²SCAN leaves a force of 0.10 eV/Å on a relaxed atom.", "r²SCAN": 12.0, "PBEsol": 14.0, "LAK": 13.0}, {"member": "Ru in place of Sc at the Σ5 (210)[001] symmetric tilt boundary of Al3Sc (L12), 2.68 per nm²", "note": "The clean boundary has 1.54 fΩ m² in r²SCAN. In r²SCAN and PBEsol and LAK this cell or the clean one lacks the second, refined self-consistent run, so their difference is less sure.", "r²SCAN": 27.0, "PBEsol": 31.0, "LAK": 27.0}, {"member": "Ru in place of Sc at the Σ5 (310)[001] symmetric tilt boundary of Al3Sc (L12), 1.89 per nm²", "note": "The clean boundary has 1.79 fΩ m² in r²SCAN. In r²SCAN and PBEsol and LAK this cell or the clean one lacks the second, refined self-consistent run, so their difference is less sure.", "r²SCAN": 25.0, "PBEsol": 25.0, "LAK": 26.0}, {"member": "Ru in place of Si at the (011) twin boundary of NiSi (MnP type), 3.01 per nm²", "note": "The clean boundary has 1.84 fΩ m² in r²SCAN. From its start at the searched site the grains slid by 1.6 Å, and neighbours' distances changed by up to 1.2 Å. So the boundary has changed its form, and the added resistance includes that. In r²SCAN and PBEsol and LAK this cell or the clean one lacks the second, refined self-consistent run, so their difference is less sure.", "r²SCAN": 44.0, "PBEsol": 43.0, "LAK": 46.0}, {"member": "Ru in place of Si at the (011) twin boundary of TiSi2 (C54), 3.53 per nm²", "note": "The clean boundary has 0.826 fΩ m² in r²SCAN. In r²SCAN and PBEsol and LAK this cell or the clean one lacks the second, refined self-consistent run, so their difference is less sure.", "r²SCAN": 145.0, "PBEsol": 153.0, "LAK": 143.0}, {"member": "Ru in place of Si at the (101) twin boundary of NiSi (MnP type), 0.99 per nm²", "note": "The clean boundary has 1.67 fΩ m² in r²SCAN. Few or none of the search's random starts led straight to this form, so a lower one may well exist. In r²SCAN and PBEsol and LAK this cell or the clean one lacks the second, refined self-consistent run, so their difference is less sure.", "r²SCAN": 44.0, "PBEsol": 43.0, "LAK": 45.0}, {"member": "Ru in place of Si at the (101) twin boundary of TiSi2 (C54), 2.49 per nm²", "note": "The clean boundary has 0.982 fΩ m² in r²SCAN. In r²SCAN and PBEsol and LAK this cell or the clean one lacks the second, refined self-consistent run, so their difference is less sure.", "r²SCAN": 72.0, "PBEsol": 75.0, "LAK": 73.0}, {"member": "Ru in place of Si at the (110) twin boundary of NiSi (MnP type), 2.94 per nm²", "note": "The clean boundary has 1.17 fΩ m² in r²SCAN. In r²SCAN and PBEsol and LAK this cell or the clean one lacks the second, refined self-consistent run, so their difference is less sure.", "r²SCAN": 53.0, "PBEsol": 51.0, "LAK": 54.0}, {"member": "Ru in place of Si at the (112)[1-10] symmetric tilt boundary of MoSi2 (C11b), 1.22 per nm²", "note": "The clean boundary has 14.8 fΩ m² in r²SCAN. In r²SCAN and PBEsol and LAK this cell or the clean one lacks the second, refined self-consistent run, so their difference is less sure. That matters more in this crystal. In the transmission's longer slab r²SCAN leaves a force of 0.11 eV/Å on a relaxed atom. In r²SCAN, PBEsol and LAK: a crystal has few channels. ", "r²SCAN": 199.0, "PBEsol": 181.0, "LAK": 193.0}, {"member": "Ru in place of Si at the (113) twin boundary of TiSi2 (C54), 2.79 per nm²", "note": "The clean boundary has 1.67 fΩ m² in r²SCAN. From its start at the searched site the grains slid by 0.9 Å, and neighbours' distances changed by up to 0.8 Å. So the boundary has changed its form, and the added resistance includes that. In r²SCAN and PBEsol and LAK this cell or the clean one lacks the second, refined self-consistent run, so their difference is less sure.", "r²SCAN": 2.0, "PBEsol": 2.0, "LAK": 3.0}, {"member": "Ru in place of Si at the (131) twin boundary of TiSi2 (C54), 2.74 per nm²", "note": "The clean boundary has 1.94 fΩ m² in r²SCAN. From its start at the searched site the grains slid by 0.3 Å, and neighbours' distances changed by up to 0.6 Å. So the boundary has changed its form, and the added resistance includes that. In r²SCAN and PBEsol and LAK this cell or the clean one lacks the second, refined self-consistent run, so their difference is less sure.", "r²SCAN": 4.0, "PBEsol": 3.0, "LAK": 5.0}, {"member": "Ru in place of Si at the Σ11 (113)[1-10] symmetric tilt boundary of CoSi2 (fluorite), 2.13 per nm²", "note": "The clean boundary has 1.99 fΩ m² in r²SCAN. In r²SCAN and PBEsol and LAK this cell or the clean one lacks the second, refined self-consistent run, so their difference is less sure.", "r²SCAN": -1.0, "PBEsol": -1.0, "LAK": -1.0}, {"member": "Ru in place of Si at the Σ5 (310)[001] symmetric tilt boundary of CoSi2 (fluorite), 1.12 per nm²", "note": "The clean boundary has 2.35 fΩ m² in r²SCAN. Few or none of the search's random starts led straight to this form, so a lower one may well exist. In r²SCAN and PBEsol and LAK this cell or the clean one lacks the second, refined self-consistent run, so their difference is less sure.", "r²SCAN": 17.0, "PBEsol": 18.0, "LAK": 16.0}, {"member": "Ru in place of Si at the Σ9 (221)[1-10] symmetric tilt boundary of CoSi2 (fluorite), 2.36 per nm²", "note": "The clean boundary has 1.98 fΩ m² in r²SCAN. In r²SCAN and PBEsol and LAK this cell or the clean one lacks the second, refined self-consistent run, so their difference is less sure.", "r²SCAN": 41.0, "PBEsol": 37.0, "LAK": 43.0}, {"member": "Ru in place of Ti at the (011) twin boundary of TiSi2 (C54), 3.53 per nm²", "note": "The clean boundary has 0.826 fΩ m² in r²SCAN. In r²SCAN the guest hardly binds to this boundary, if at all, so it wouldn't gather there. Its site lies 3.0 Å from the plane, inside a grain. In r²SCAN and PBEsol and LAK this cell or the clean one lacks the second, refined self-consistent run, so their difference is less sure.", "r²SCAN": 233.0, "PBEsol": 250.0, "LAK": 237.0}, {"member": "Ru in place of Ti at the (113) twin boundary of TiSi2 (C54), 2.79 per nm²", "note": "The clean boundary has 1.67 fΩ m² in r²SCAN. From its start at the searched site the grains slid by 0.4 Å, and neighbours' distances changed by up to 0.5 Å. So the boundary has changed its form, and the added resistance includes that. In r²SCAN and PBEsol and LAK this cell or the clean one lacks the second, refined self-consistent run, so their difference is less sure.", "r²SCAN": 45.0, "PBEsol": 45.0, "LAK": 44.0}, {"member": "Ru in place of Ti at the (131) twin boundary of TiSi2 (C54), 2.74 per nm²", "note": "The clean boundary has 1.94 fΩ m² in r²SCAN. In r²SCAN and PBEsol and LAK this cell or the clean one lacks the second, refined self-consistent run, so their difference is less sure.", "r²SCAN": 41.0, "PBEsol": 42.0, "LAK": 43.0}], "agreement": {"margin": 3.0, "PBEsol against r²SCAN": {"on_each_member's_sign": {"agree": 94, "disagree": 0, "too_close_to_tell": 18}, "on_each_pair's_order": {"agree": 5646, "disagree": 8, "too_close_to_tell": 562}, "mean_difference": 2.18, "mean_absolute_difference_as_percent_of_the_mean_size": 7.0, "mean_absolute_difference_in_changes_between_members_as_percent_of_their_mean_size": 8.4}, "LAK against r²SCAN": {"on_each_member's_sign": {"agree": 88, "disagree": 0, "too_close_to_tell": 16}, "on_each_pair's_order": {"agree": 4793, "disagree": 3, "too_close_to_tell": 560}, "mean_difference": -1.49, "mean_absolute_difference_as_percent_of_the_mean_size": 4.2, "mean_absolute_difference_in_changes_between_members_as_percent_of_their_mean_size": 4.6}, "PBEsol+SOC against r²SCAN": {"on_each_member's_sign": {"agree": 10, "disagree": 0, "too_close_to_tell": 4}, "on_each_pair's_order": {"agree": 39, "disagree": 0, "too_close_to_tell": 52}, "mean_difference": -1.07, "mean_absolute_difference_as_percent_of_the_mean_size": 21.9, "mean_absolute_difference_in_changes_between_members_as_percent_of_their_mean_size": 36.3}, "LDA against r²SCAN": {"on_each_member's_sign": {"agree": 8, "disagree": 0}, "on_each_pair's_order": {"agree": 24, "disagree": 2, "too_close_to_tell": 2}, "mean_difference": 47.6, "mean_absolute_difference_as_percent_of_the_mean_size": 21.5, "mean_absolute_difference_in_changes_between_members_as_percent_of_their_mean_size": 30.4}}}]}